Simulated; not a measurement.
{"material": "B in Co at 700 K", "family": "solutes at the grain boundaries of liners, plugs and other chip metals", "design": {"metal": "Co", "solute": "B", "kelvin": 700}, "subject": "A solute's segregation to high-angle grain boundaries of a metal", "method": "The DFT code: r²SCAN with PAW at 420 eV and Gaussian smearing of 0.2 eV, extrapolated to none, with spin where the host is Co, and a starting spin on solutes that may keep one. One solute lies in a crystal of 96 to 128 atoms, or at one of three high-angle boundaries in a periodic bicrystal of 80 to 112. The learned potential PET-OMat (or PET-MAD, for Ti, and for O and F in Co, Mo and W) picks up to four sites at each, and DFT relaxes them. The boundaries' widths, the harmonic vibrations and the thermal expansion come from such a potential. White and Coghlan's isotherm combines the sites. Each energy is corrected, from DFT's stress, for the strain that the cell would release if the grain could swell or the boundary widen. The boundary's stiffness is the potential's.", "check_against_measurements": {"summary": "No usable free energy of one solute was found measured in any of these metals, so the checks are on others. On fourteen pairs in Cu, Ni, Al, Pt and Nb, the change between two solutes was 0.28 eV off, against 0.46 for predicting no change, and on ten in Fe it was 0.55 against 0.35, mostly since P and S were 1.1 and 0.7 eV too strong, with nearly every large change in the right direction. The measured values were about 0.6 of ours, so the error grows with the strength. Four pairs in hcp metals were checked, which is too few for a verdict. Ca and Y in Mg (−0.37 and −0.25 eV) were near the −0.32 and −0.27 that we derived from single boundaries' profiles (Mouhib 2024, whose own value from the peak is about −0.16, and Robson 2016). Co and Cr in Zr were too strong by 1.2 and 0.5 eV, against tracer diffusion's −0.07 and 0 (Corvalán Moya 2007), and the cause is unchecked. In an as-grown Ru film, which needn't be at equilibrium, one impurity that segregates in our calculation wasn't enriched at the boundaries (Wang and co-workers). Nothing checks the deepest site or the added volume, and the clean boundaries' energies, which the reports print, failed a check against hot metals, by threefold in W and Mo.", "properties": {"free energy of segregation to the boundaries": {"bar": "unchecked", "least_change_taken_as_resolved": "0.7 eV"}}, "failed": {"a clean boundary's energy": "an error in a change of 0.60 in the logarithm, against a bar of 0.30 and 0.50 for predicting no change"}}, "limits": "Three ordered boundaries stand for a polycrystal's. The sites fill independently, so solutes neither attract nor repel one another, beyond their own images 5 to 10 Å away. Whether the solute would dissolve or precipitate isn't tested. A site is set aside if the boundary rebuilds around it and stays so without the solute. In the small cell one grain can slide about 1 Å towards a solute. Such sites are kept, and their number is rough. A solute with no preference comes out near −0.05 eV, since the sites that are counted can make several monolayers. The boundaries in Ti, hcp Co and Au include twins or other boundaries of low energy, since some that are more general rebuild in the potential. r²SCAN in the DFT code gives hcp Co a fault of −75 mJ/m², against a measured 27 (Korner 1983), and magnetises Pd, which is held nonmagnetic here. The causes are unchecked. A solute with spin starts from one state in each cell, and no lower one is sought. In test cells of non-magnetic metals, of which only Cu's had a grain boundary, other starts lowered none by more than 0.13 eV, except Co in Au (0.7 eV). At the twist boundaries of Ti and hcp Co, the k-mesh lacks some of the cell's symmetry along its long axis, which the DFT code may warn of. The effect wasn't measured.", "values": [{"property": "volume that one dissolved atom adds", "value": 5.917, "unit": "Å³"}, {"property": "free energy of segregation to the boundaries", "value": -2.164, "unit": "eV"}, {"property": "segregation energy at the deepest site that was calculated", "value": -2.211, "unit": "eV"}], "free_energy_of_segregation_eV_by_kelvin": {"400": -2.146, "500": -2.15, "600": -2.156, "700": -2.164, "800": -2.174, "900": -2.184}, "report": "Co is fcc here, with a = 3.514 Å and a bulk modulus of 210 GPa, and is ferromagnetic, with 1.95 µB an atom.\nIn the grain, B (interstitial, 6 neighbours at 1.90 Å and the next at 3.05, -0.2 µB) changes the volume by +5.92 Å³, or +55% of one Co atom's. The learned potential PET-OMat relaxed that cell, and r²SCAN relaxed it further.\nThe energy to move one B from the grain to each site, without vibrations, so that a negative one attracts it. The learned potential PET-OMat picked and first relaxed these sites, and r²SCAN in the DFT code relaxed them further wherever its forces asked for that. A site's number names a place in that clean boundary, and is the same for every solute in this metal. Its count can take in other sites that are nearly alike.\n  Σ5(210) tilt, clean 1.48 J/m² at 0 K:\n    -2.21 eV, counted as 7.2 sites/nm² (interstitial, 9 neighbours at 2.05–2.37 Å and the next at 2.88)\n    -2.03 eV, counted as 14.5 sites/nm² (in place of one Co, 0.5 Å from site 1, with like sites only 2.18 Å apart, 9 neighbours at 2.13–2.23 Å and the next at 3.09), with an unstable mode in the potential\n    -1.82 eV, counted as 0.9 sites/nm² (interstitial, with the grains slid, 9 neighbours at 2.05–2.23 Å and the next at 2.78)\n    Sites set aside, since the metal stayed rebuilt in the potential once the solute was gone: 6.\n  Σ5(310) tilt, clean 1.42 J/m² at 0 K:\n    -2.16 eV, counted as 5.1 sites/nm² (interstitial, 9 neighbours at 2.07–2.33 Å and the next at 2.81)\n  Σ5(100) twist, clean 1.22 J/m² at 0 K:\n    -1.90 eV, counted as 3.2 sites/nm² (interstitial, 10 neighbours at 2.00–2.70 Å and the next at 3.63)\n    -1.88 eV, counted as 6.5 sites/nm² (interstitial, 10 neighbours at 2.00–2.70 Å and the next at 3.64)\n    -1.83 eV, counted as 3.2 sites/nm² (interstitial, 10 neighbours at 1.99–2.70 Å and the next at 3.62)\n    -1.38 eV, counted as 3.2 sites/nm² (in place of one Co, 0.6 Å from site 4, with like sites only 2.28 Å apart, 9 neighbours at 2.09–2.32 Å and the next at 3.00)\nTo the three boundaries together, at 700 K and a quarter of a monolayer, the free energy of segregation is -2.16 eV. It would be -2.03 without the vibrations and thermal expansion, which are the learned potential's, on the structures that it relaxed.\nThe isotherm gives every solute a lone atom's energy, even on neighbouring sites. If only every second one could fill where like sites are marked as close, and no site but those listed, the free energy would be -2.06 eV.", "cells": [{"cell": "clean grain", "dft_version": "0.2.0", "k_mesh": [6, 6, 6], "energy_eV": -554207.6411889852, "stress_GPa": [[0.1289, 0.0, -0.0], [0.0, 0.1289, 0.0], [-0.0, 0.0, 0.1289]], "total_site_moment_bohr_magnetons": 210.28, "start_made_by": "the ideal lattice", "start_angstrom": {"symbols": ["Co", "Co", "Co", "Co", "Co", "Co", "Co", "Co", "Co", "Co", "Co", "Co", "Co", "Co", "Co", "Co", "Co", "Co", "Co", "Co", "Co", "Co", "Co", "Co", "Co", "Co", "Co", "Co", "Co", "Co", "Co", "Co", "Co", "Co", "Co", "Co", "Co", "Co", "Co", "Co", "Co", "Co", "Co", "Co", "Co", "Co", "Co", "Co", "Co", "Co", "Co", "Co", "Co", "Co", "Co", "Co", "Co", "Co", "Co", "Co", "Co", "Co", "Co", "Co", "Co", "Co", "Co", "Co", "Co", "Co", "Co", "Co", "Co", "Co", "Co", "Co", "Co", "Co", "Co", "Co", "Co", "Co", "Co", "Co", "Co", "Co", "Co", "Co", "Co", "Co", "Co", "Co", "Co", "Co", "Co", "Co", "Co", "Co", "Co", "Co", "Co", "Co", "Co", "Co", "Co", "Co", "Co", "Co"], "cell": [[10.5414, 0.0, 0.0], [0.0, 10.5414, 0.0], [0.0, 0.0, 10.5414]], "positions": [[0.0, 0.0, 0.0], [0.0, 1.7569, 1.7569], [1.7569, 0.0, 1.7569], [1.7569, 1.7569, 0.0], [0.0, 0.0, 3.5138], [0.0, 1.7569, 5.2707], [1.7569, 0.0, 5.2707], [1.7569, 1.7569, 3.5138], [0.0, 0.0, 7.0276], [0.0, 1.7569, 8.7845], [1.7569, 0.0, 8.7845], [1.7569, 1.7569, 7.0276], [0.0, 3.5138, 0.0], [0.0, 5.2707, 1.7569], [1.7569, 3.5138, 1.7569], [1.7569, 5.2707, 0.0], [0.0, 3.5138, 3.5138], [0.0, 5.2707, 5.2707], [1.7569, 3.5138, 5.2707], [1.7569, 5.2707, 3.5138], [0.0, 3.5138, 7.0276], [0.0, 5.2707, 8.7845], [1.7569, 3.5138, 8.7845], [1.7569, 5.2707, 7.0276], [0.0, 7.0276, 0.0], [0.0, 8.7845, 1.7569], [1.7569, 7.0276, 1.7569], [1.7569, 8.7845, 0.0], [0.0, 7.0276, 3.5138], [0.0, 8.7845, 5.2707], [1.7569, 7.0276, 5.2707], [1.7569, 8.7845, 3.5138], [0.0, 7.0276, 7.0276], [0.0, 8.7845, 8.7845], [1.7569, 7.0276, 8.7845], [1.7569, 8.7845, 7.0276], [3.5138, 0.0, 0.0], [3.5138, 1.7569, 1.7569], [5.2707, 0.0, 1.7569], [5.2707, 1.7569, 0.0], [3.5138, 0.0, 3.5138], [3.5138, 1.7569, 5.2707], [5.2707, 0.0, 5.2707], [5.2707, 1.7569, 3.5138], [3.5138, 0.0, 7.0276], [3.5138, 1.7569, 8.7845], [5.2707, 0.0, 8.7845], [5.2707, 1.7569, 7.0276], [3.5138, 3.5138, 0.0], [3.5138, 5.2707, 1.7569], [5.2707, 3.5138, 1.7569], [5.2707, 5.2707, 0.0], [3.5138, 3.5138, 3.5138], [3.5138, 5.2707, 5.2707], [5.2707, 3.5138, 5.2707], [5.2707, 5.2707, 3.5138], [3.5138, 3.5138, 7.0276], [3.5138, 5.2707, 8.7845], [5.2707, 3.5138, 8.7845], [5.2707, 5.2707, 7.0276], [3.5138, 7.0276, 0.0], [3.5138, 8.7845, 1.7569], [5.2707, 7.0276, 1.7569], [5.2707, 8.7845, 0.0], [3.5138, 7.0276, 3.5138], [3.5138, 8.7845, 5.2707], [5.2707, 7.0276, 5.2707], [5.2707, 8.7845, 3.5138], [3.5138, 7.0276, 7.0276], [3.5138, 8.7845, 8.7845], [5.2707, 7.0276, 8.7845], [5.2707, 8.7845, 7.0276], [7.0276, 0.0, 0.0], [7.0276, 1.7569, 1.7569], [8.7845, 0.0, 1.7569], [8.7845, 1.7569, 0.0], [7.0276, 0.0, 3.5138], [7.0276, 1.7569, 5.2707], [8.7845, 0.0, 5.2707], [8.7845, 1.7569, 3.5138], [7.0276, 0.0, 7.0276], [7.0276, 1.7569, 8.7845], [8.7845, 0.0, 8.7845], [8.7845, 1.7569, 7.0276], [7.0276, 3.5138, 0.0], [7.0276, 5.2707, 1.7569], [8.7845, 3.5138, 1.7569], [8.7845, 5.2707, 0.0], [7.0276, 3.5138, 3.5138], [7.0276, 5.2707, 5.2707], [8.7845, 3.5138, 5.2707], [8.7845, 5.2707, 3.5138], [7.0276, 3.5138, 7.0276], [7.0276, 5.2707, 8.7845], [8.7845, 3.5138, 8.7845], [8.7845, 5.2707, 7.0276], [7.0276, 7.0276, 0.0], [7.0276, 8.7845, 1.7569], [8.7845, 7.0276, 1.7569], [8.7845, 8.7845, 0.0], [7.0276, 7.0276, 3.5138], [7.0276, 8.7845, 5.2707], [8.7845, 7.0276, 5.2707], [8.7845, 8.7845, 3.5138], [7.0276, 7.0276, 7.0276], [7.0276, 8.7845, 8.7845], [8.7845, 7.0276, 8.7845], [8.7845, 8.7845, 7.0276]]}, "relaxed_by_dft_angstrom": {"symbols": ["Co", "Co", "Co", "Co", "Co", "Co", "Co", "Co", "Co", "Co", "Co", "Co", "Co", "Co", "Co", "Co", "Co", "Co", "Co", "Co", "Co", "Co", "Co", "Co", "Co", "Co", "Co", "Co", "Co", "Co", "Co", "Co", "Co", "Co", "Co", "Co", "Co", "Co", "Co", "Co", "Co", "Co", "Co", "Co", "Co", "Co", "Co", "Co", "Co", "Co", "Co", "Co", "Co", "Co", "Co", "Co", "Co", "Co", "Co", "Co", "Co", "Co", "Co", "Co", "Co", "Co", "Co", "Co", "Co", "Co", "Co", "Co", "Co", "Co", "Co", "Co", "Co", "Co", "Co", "Co", "Co", "Co", "Co", "Co", "Co", "Co", "Co", "Co", "Co", "Co", "Co", "Co", "Co", "Co", "Co", "Co", "Co", "Co", "Co", "Co", "Co", "Co", "Co", "Co", "Co", "Co", "Co", "Co"], "cell": [[10.5414, 0.0, 0.0], [0.0, 10.5414, 0.0], [0.0, 0.0, 10.5414]], "positions": [[0.0, 0.0, 0.0], [0.0, 1.7569, 1.7569], [1.7569, 0.0, 1.7569], [1.7569, 1.7569, 0.0], [0.0, 0.0, 3.5138], [0.0, 1.7569, 5.2707], [1.7569, 0.0, 5.2707], [1.7569, 1.7569, 3.5138], [0.0, 0.0, 7.0276], [0.0, 1.7569, 8.7845], [1.7569, 0.0, 8.7845], [1.7569, 1.7569, 7.0276], [0.0, 3.5138, 0.0], [0.0, 5.2707, 1.7569], [1.7569, 3.5138, 1.7569], [1.7569, 5.2707, 0.0], [0.0, 3.5138, 3.5138], [0.0, 5.2707, 5.2707], [1.7569, 3.5138, 5.2707], [1.7569, 5.2707, 3.5138], [0.0, 3.5138, 7.0276], [0.0, 5.2707, 8.7845], [1.7569, 3.5138, 8.7845], [1.7569, 5.2707, 7.0276], [0.0, 7.0276, 0.0], [0.0, 8.7845, 1.7569], [1.7569, 7.0276, 1.7569], [1.7569, 8.7845, 0.0], [0.0, 7.0276, 3.5138], [0.0, 8.7845, 5.2707], [1.7569, 7.0276, 5.2707], [1.7569, 8.7845, 3.5138], [0.0, 7.0276, 7.0276], [0.0, 8.7845, 8.7845], [1.7569, 7.0276, 8.7845], [1.7569, 8.7845, 7.0276], [3.5138, 0.0, 0.0], [3.5138, 1.7569, 1.7569], [5.2707, 0.0, 1.7569], [5.2707, 1.7569, 0.0], [3.5138, 0.0, 3.5138], [3.5138, 1.7569, 5.2707], [5.2707, 0.0, 5.2707], [5.2707, 1.7569, 3.5138], [3.5138, 0.0, 7.0276], [3.5138, 1.7569, 8.7845], [5.2707, 0.0, 8.7845], [5.2707, 1.7569, 7.0276], [3.5138, 3.5138, 0.0], [3.5138, 5.2707, 1.7569], [5.2707, 3.5138, 1.7569], [5.2707, 5.2707, 0.0], [3.5138, 3.5138, 3.5138], [3.5138, 5.2707, 5.2707], [5.2707, 3.5138, 5.2707], [5.2707, 5.2707, 3.5138], [3.5138, 3.5138, 7.0276], [3.5138, 5.2707, 8.7845], [5.2707, 3.5138, 8.7845], [5.2707, 5.2707, 7.0276], [3.5138, 7.0276, 0.0], [3.5138, 8.7845, 1.7569], [5.2707, 7.0276, 1.7569], [5.2707, 8.7845, 0.0], [3.5138, 7.0276, 3.5138], [3.5138, 8.7845, 5.2707], [5.2707, 7.0276, 5.2707], [5.2707, 8.7845, 3.5138], [3.5138, 7.0276, 7.0276], [3.5138, 8.7845, 8.7845], [5.2707, 7.0276, 8.7845], [5.2707, 8.7845, 7.0276], [7.0276, 0.0, 0.0], [7.0276, 1.7569, 1.7569], [8.7845, 0.0, 1.7569], [8.7845, 1.7569, 0.0], [7.0276, 0.0, 3.5138], [7.0276, 1.7569, 5.2707], [8.7845, 0.0, 5.2707], [8.7845, 1.7569, 3.5138], [7.0276, 0.0, 7.0276], [7.0276, 1.7569, 8.7845], [8.7845, 0.0, 8.7845], [8.7845, 1.7569, 7.0276], [7.0276, 3.5138, 0.0], [7.0276, 5.2707, 1.7569], [8.7845, 3.5138, 1.7569], [8.7845, 5.2707, 0.0], [7.0276, 3.5138, 3.5138], [7.0276, 5.2707, 5.2707], [8.7845, 3.5138, 5.2707], [8.7845, 5.2707, 3.5138], [7.0276, 3.5138, 7.0276], [7.0276, 5.2707, 8.7845], [8.7845, 3.5138, 8.7845], [8.7845, 5.2707, 7.0276], [7.0276, 7.0276, 0.0], [7.0276, 8.7845, 1.7569], [8.7845, 7.0276, 1.7569], [8.7845, 8.7845, 0.0], [7.0276, 7.0276, 3.5138], [7.0276, 8.7845, 5.2707], [8.7845, 7.0276, 5.2707], [8.7845, 8.7845, 3.5138], [7.0276, 7.0276, 7.0276], [7.0276, 8.7845, 8.7845], [8.7845, 7.0276, 8.7845], [8.7845, 8.7845, 7.0276]]}}, {"cell": "grain with one B", "site": "interstitial, 6 neighbours at 1.90 Å and the next at 3.05, -0.2 µB", "energy_from_the_grain_eV": 0.0, "dft_version": "0.2.0", "k_mesh": [6, 6, 6], "energy_eV": -554362.8602045758, "stress_GPa": [[-0.9313, -0.0, -0.0], [-0.0, -0.9313, -0.0], [-0.0, -0.0, -0.9313]], "total_site_moment_bohr_magnetons": 208.0, "start_made_by": "relaxation in the learned potential PET-OMat", "start_angstrom": {"symbols": ["Co", "Co", "Co", "Co", "Co", "Co", "Co", "Co", "Co", "Co", "Co", "Co", "Co", "Co", "Co", "Co", "Co", "Co", "Co", "Co", "Co", "Co", "Co", "Co", "Co", "Co", "Co", "Co", "Co", "Co", "Co", "Co", "Co", "Co", "Co", "Co", "Co", "Co", "Co", "Co", "Co", "Co", "Co", "Co", "Co", "Co", "Co", "Co", "Co", "Co", "Co", "Co", "Co", "Co", "Co", "Co", "Co", "Co", "Co", "Co", "Co", "Co", "Co", "Co", "Co", "Co", "Co", "Co", "Co", "Co", "Co", "Co", "Co", "Co", "Co", "Co", "Co", "Co", "Co", "Co", "Co", "Co", "Co", "Co", "Co", "Co", "Co", "Co", "Co", "Co", "Co", "Co", "Co", "Co", "Co", "Co", "Co", "Co", "Co", "Co", "Co", "Co", "Co", "Co", "Co", "Co", "Co", "Co", "B"], "cell": [[10.5414, 0.0, 0.0], [0.0, 10.5414, 0.0], [0.0, 0.0, 10.5414]], "positions": [[-0.151867, 0.002831, 0.005463], [-0.012249, 1.773338, 1.775971], [1.758259, 0.002831, 1.915589], [1.758259, 1.912957, 0.005463], [-0.018393, 0.002831, 3.535803], [-0.003801, 1.764891, 5.276163], [1.758259, 0.002831, 5.276163], [1.758259, 1.779483, 3.535803], [-0.018393, 0.002831, 7.016523], [-0.012249, 1.773338, 8.776356], [1.758259, 0.002831, 8.636737], [1.758259, 1.779483, 7.016523], [-0.018393, 3.533171, 0.005463], [-0.003801, 5.273531, 1.767523], [1.758259, 3.533171, 1.782115], [1.758259, 5.273531, 0.005463], [-0.003748, 3.520433, 3.523065], [-0.005292, 5.273531, 5.276163], [1.758259, 3.529756, 5.276163], [1.758259, 5.273531, 3.532388], [-0.003748, 3.520433, 7.029261], [-0.003801, 5.273531, 8.784803], [1.758259, 3.533171, 8.770211], [1.758259, 5.273531, 7.019938], [-0.018393, 7.013891, 0.005463], [-0.012249, 8.773723, 1.775971], [1.758259, 7.013891, 1.782115], [1.758259, 8.634105, 0.005463], [-0.003748, 7.026629, 3.523065], [-0.003801, 8.782171, 5.276163], [1.758259, 7.017306, 5.276163], [1.758259, 8.767579, 3.535803], [-0.003748, 7.026629, 7.029261], [-0.012249, 8.773723, 8.776356], [1.758259, 7.013891, 8.770211], [1.758259, 8.767579, 7.016523], [3.668385, 0.002831, 0.005463], [3.528766, 1.773338, 1.775971], [5.288599, 0.002831, 1.782115], [5.288599, 1.779483, 0.005463], [3.534911, 0.002831, 3.535803], [3.520319, 1.764891, 5.276163], [5.285183, 0.002831, 5.276163], [5.275861, 1.764837, 3.523065], [3.534911, 0.002831, 7.016523], [3.528766, 1.773338, 8.776356], [5.288599, 0.002831, 8.770211], [5.275861, 1.764837, 7.029261], [3.534911, 3.533171, 0.005463], [3.520319, 5.273531, 1.767523], [5.275861, 3.520433, 1.767469], [5.285183, 5.273531, 0.005463], [3.520265, 3.520433, 3.523065], [3.52181, 5.273531, 5.276163], [5.27546, 3.520032, 5.276163], [5.27546, 5.273531, 3.522664], [3.520265, 3.520433, 7.029261], [3.520319, 5.273531, 8.784803], [5.275861, 3.520433, 8.784857], [5.27546, 5.273531, 7.029662], [3.534911, 7.013891, 0.005463], [3.528766, 8.773723, 1.775971], [5.275861, 7.026629, 1.767469], [5.288599, 8.767579, 0.005463], [3.520265, 7.026629, 3.523065], [3.520319, 8.782171, 5.276163], [5.27546, 7.02703, 5.276163], [5.275861, 8.782225, 3.523065], [3.520265, 7.026629, 7.029261], [3.528766, 8.773723, 8.776356], [5.275861, 7.026629, 8.784857], [5.275861, 8.782225, 7.029261], [7.028959, 0.002831, 0.005463], [7.028959, 1.764891, 1.767523], [8.769319, 0.002831, 1.782115], [8.769319, 1.779483, 0.005463], [7.028959, 0.002831, 3.532388], [7.028959, 1.766382, 5.276163], [8.772734, 0.002831, 5.276163], [8.782056, 1.764837, 3.523065], [7.028959, 0.002831, 7.019938], [7.028959, 1.764891, 8.784803], [8.769319, 0.002831, 8.770211], [8.782056, 1.764837, 7.029261], [7.028959, 3.529756, 0.005463], [7.028959, 5.273531, 1.769014], [8.782056, 3.520433, 1.767469], [8.772734, 5.273531, 0.005463], [7.028959, 3.520032, 3.522664], [7.028959, 5.273531, 5.276163], [8.782458, 3.520032, 5.276163], [8.782458, 5.273531, 3.522664], [7.028959, 3.520032, 7.029662], [7.028959, 5.273531, 8.783312], [8.782056, 3.520433, 8.784857], [8.782458, 5.273531, 7.029662], [7.028959, 7.017306, 0.005463], [7.028959, 8.782171, 1.767523], [8.782056, 7.026629, 1.767469], [8.769319, 8.767579, 0.005463], [7.028959, 7.02703, 3.522664], [7.028959, 8.78068, 5.276163], [8.782458, 7.02703, 5.276163], [8.782056, 8.782225, 3.523065], [7.028959, 7.02703, 7.029662], [7.028959, 8.782171, 8.784803], [8.782056, 7.026629, 8.784857], [8.782056, 8.782225, 7.029261], [1.758259, 0.002831, 0.005463]]}, "relaxed_by_dft_angstrom": {"symbols": ["Co", "Co", "Co", "Co", "Co", "Co", "Co", "Co", "Co", "Co", "Co", "Co", "Co", "Co", "Co", "Co", "Co", "Co", "Co", "Co", "Co", "Co", "Co", "Co", "Co", "Co", "Co", "Co", "Co", "Co", "Co", "Co", "Co", "Co", "Co", "Co", "Co", "Co", "Co", "Co", "Co", "Co", "Co", "Co", "Co", "Co", "Co", "Co", "Co", "Co", "Co", "Co", "Co", "Co", "Co", "Co", "Co", "Co", "Co", "Co", "Co", "Co", "Co", "Co", "Co", "Co", "Co", "Co", "Co", "Co", "Co", "Co", "Co", "Co", "Co", "Co", "Co", "Co", "Co", "Co", "Co", "Co", "Co", "Co", "Co", "Co", "Co", "Co", "Co", "Co", "Co", "Co", "Co", "Co", "Co", "Co", "Co", "Co", "Co", "Co", "Co", "Co", "Co", "Co", "Co", "Co", "Co", "Co", "B"], "cell": [[10.5414, 0.0, 0.0], [0.0, 10.5414, 0.0], [0.0, 0.0, 10.5414]], "positions": [[-0.141857, 0.002831, 0.005463], [-0.004247, 1.765336, 1.767969], [1.758259, 0.002831, 1.905579], [1.758259, 1.902947, 0.005463], [-0.016408, 0.002831, 3.537787], [-0.002702, 1.763791, 5.276163], [1.758259, 0.002831, 5.276163], [1.758259, 1.777498, 3.537787], [-0.016408, 0.002831, 7.014539], [-0.004247, 1.765336, 8.784358], [1.758259, 0.002831, 8.646747], [1.758259, 1.777498, 7.014539], [-0.016408, 3.535155, 0.005463], [-0.002702, 5.273531, 1.766423], [1.758259, 3.535155, 1.78013], [1.758259, 5.273531, 0.005463], [-0.00318, 3.519297, 3.521929], [-0.006563, 5.273531, 5.276163], [1.758259, 3.529084, 5.276163], [1.758259, 5.273531, 3.531716], [-0.00318, 3.519297, 7.030397], [-0.002702, 5.273531, 8.785903], [1.758259, 3.535155, 8.772196], [1.758259, 5.273531, 7.02061], [-0.016408, 7.011907, 0.005463], [-0.004247, 8.781725, 1.767969], [1.758259, 7.011907, 1.78013], [1.758259, 8.644115, 0.005463], [-0.00318, 7.027765, 3.521929], [-0.002702, 8.783271, 5.276163], [1.758259, 7.017978, 5.276163], [1.758259, 8.769564, 3.537787], [-0.00318, 7.027765, 7.030397], [-0.004247, 8.781725, 8.784358], [1.758259, 7.011907, 8.772196], [1.758259, 8.769564, 7.014539], [3.658375, 0.002831, 0.005463], [3.520764, 1.765336, 1.767969], [5.290583, 0.002831, 1.78013], [5.290583, 1.777498, 0.005463], [3.532925, 0.002831, 3.537787], [3.519219, 1.763791, 5.276163], [5.284511, 0.002831, 5.276163], [5.274725, 1.76427, 3.521929], [3.532925, 0.002831, 7.014539], [3.520764, 1.765336, 8.784358], [5.290583, 0.002831, 8.772196], [5.274725, 1.76427, 7.030397], [3.532925, 3.535155, 0.005463], [3.519219, 5.273531, 1.766423], [5.274725, 3.519297, 1.766902], [5.284511, 5.273531, 0.005463], [3.519698, 3.519297, 3.521929], [3.52308, 5.273531, 5.276163], [5.274929, 3.519501, 5.276163], [5.274929, 5.273531, 3.522133], [3.519698, 3.519297, 7.030397], [3.519219, 5.273531, 8.785903], [5.274725, 3.519297, 8.785424], [5.274929, 5.273531, 7.030193], [3.532925, 7.011907, 0.005463], [3.520764, 8.781725, 1.767969], [5.274725, 7.027765, 1.766902], [5.290583, 8.769564, 0.005463], [3.519698, 7.027765, 3.521929], [3.519219, 8.783271, 5.276163], [5.274929, 7.027561, 5.276163], [5.274725, 8.782792, 3.521929], [3.519698, 7.027765, 7.030397], [3.520764, 8.781725, 8.784358], [5.274725, 7.027765, 8.785424], [5.274725, 8.782792, 7.030397], [7.028959, 0.002831, 0.005463], [7.028959, 1.763791, 1.766423], [8.767335, 0.002831, 1.78013], [8.767335, 1.777498, 0.005463], [7.028959, 0.002831, 3.531716], [7.028959, 1.767653, 5.276163], [8.773406, 0.002831, 5.276163], [8.783193, 1.76427, 3.521929], [7.028959, 0.002831, 7.02061], [7.028959, 1.763791, 8.785903], [8.767335, 0.002831, 8.772196], [8.783193, 1.76427, 7.030397], [7.028959, 3.529084, 0.005463], [7.028959, 5.273531, 1.770285], [8.783193, 3.519297, 1.766902], [8.773406, 5.273531, 0.005463], [7.028959, 3.519501, 3.522133], [7.028959, 5.273531, 5.276163], [8.782989, 3.519501, 5.276163], [8.782989, 5.273531, 3.522133], [7.028959, 3.519501, 7.030193], [7.028959, 5.273531, 8.782041], [8.783193, 3.519297, 8.785424], [8.782989, 5.273531, 7.030193], [7.028959, 7.017978, 0.005463], [7.028959, 8.783271, 1.766423], [8.783193, 7.027765, 1.766902], [8.767335, 8.769564, 0.005463], [7.028959, 7.027561, 3.522133], [7.028959, 8.779409, 5.276163], [8.782989, 7.027561, 5.276163], [8.783193, 8.782792, 3.521929], [7.028959, 7.027561, 7.030193], [7.028959, 8.783271, 8.785903], [8.783193, 7.027765, 8.785424], [8.783193, 8.782792, 7.030397], [1.758259, 0.002831, 0.005463]]}}, {"cell": "clean Σ5(210) tilt boundary", "dft_version": "0.2.0", "k_mesh": [5, 4, 2], "energy_eV": -451566.4246210194, "stress_GPa": [[1.6314, -0.0106, 0.0351], [-0.0106, 3.216, 0.0229], [0.0351, 0.0229, 0.1059]], "total_site_moment_bohr_magnetons": 171.86, "start_made_by": "relaxation in the learned potential PET-OMat", "start_angstrom": {"symbols": ["Co", "Co", "Co", "Co", "Co", "Co", "Co", "Co", "Co", "Co", "Co", "Co", "Co", "Co", "Co", "Co", "Co", "Co", "Co", "Co", "Co", "Co", "Co", "Co", "Co", "Co", "Co", "Co", "Co", "Co", "Co", "Co", "Co", "Co", "Co", "Co", "Co", "Co", "Co", "Co", "Co", "Co", "Co", "Co", "Co", "Co", "Co", "Co", "Co", "Co", "Co", "Co", "Co", "Co", "Co", "Co", "Co", "Co", "Co", "Co", "Co", "Co", "Co", "Co", "Co", "Co", "Co", "Co", "Co", "Co", "Co", "Co", "Co", "Co", "Co", "Co", "Co", "Co", "Co", "Co", "Co", "Co", "Co", "Co", "Co", "Co", "Co", "Co"], "cell": [[7.0276, 0.0, 0.0], [0.0, 7.857096, -0.0], [-1.7569, -0.78571, 17.805987]], "positions": [[1.753147, 3.133728, 14.070207], [3.510207, 4.693011, 14.590036], [1.753363, 6.259583, 15.442981], [1.753302, 3.944539, 16.295298], [3.510115, 5.486709, 17.005949], [5.267083, -0.78548, 17.817278], [1.753352, 1.585137, 0.82262], [3.510165, 3.127307, 1.533271], [3.510104, 0.812263, 2.385587], [1.75326, 2.378835, 3.238532], [3.510319, 3.938118, 3.758361], [1.752694, 5.520577, 12.975297], [1.753119, 3.137698, 11.877654], [3.509909, 4.696283, 11.354159], [3.509965, 2.325697, 10.513047], [1.753144, 3.947771, 9.649158], [1.753283, 1.571649, 8.914284], [3.510322, 3.124075, 8.17941], [1.753502, 4.74615, 7.315522], [1.753558, 2.375563, 6.474409], [3.510348, 3.934149, 5.950914], [3.510773, 1.551269, 4.853271], [3.510047, 7.062276, 14.070207], [5.267107, 0.764463, 14.590036], [3.510263, 2.331036, 15.442981], [3.510202, 0.015991, 16.295298], [5.267015, 1.558161, 17.005949], [-0.003617, 3.143068, 17.817278], [3.510252, 5.513685, 0.82262], [5.267065, 7.055855, 1.533271], [5.267004, 4.740811, 2.385587], [3.51016, 6.307383, 3.238532], [5.267219, 0.00957, 3.758361], [3.509594, 1.59203, 12.975297], [3.510019, 7.066245, 11.877654], [5.266809, 0.767735, 11.354159], [5.266865, 6.254244, 10.513047], [3.510044, 0.019223, 9.649158], [3.510183, 5.500197, 8.914284], [5.267222, 7.052623, 8.17941], [3.510402, 0.817602, 7.315522], [3.510458, 6.304111, 6.474409], [5.267248, 0.005601, 5.950914], [5.267673, 5.479817, 4.853271], [5.266947, 3.133728, 14.070207], [-0.003593, 4.693011, 14.590036], [5.267163, 6.259583, 15.442981], [5.267102, 3.944539, 16.295298], [-0.003685, 5.486709, 17.005949], [1.753283, -0.78548, 17.817278], [5.267152, 1.585137, 0.82262], [-0.003635, 3.127307, 1.533271], [-0.003696, 0.812263, 2.385587], [5.26706, 2.378835, 3.238532], [-0.003481, 3.938118, 3.758361], [5.266494, 5.520577, 12.975297], [5.266919, 3.137698, 11.877654], [-0.003891, 4.696283, 11.354159], [-0.003835, 2.325697, 10.513047], [5.266944, 3.947771, 9.649158], [5.267083, 1.571649, 8.914284], [-0.003478, 3.124075, 8.17941], [5.267302, 4.74615, 7.315522], [5.267358, 2.375563, 6.474409], [-0.003452, 3.934149, 5.950914], [-0.003027, 1.551269, 4.853271], [-0.003753, 7.062276, 14.070207], [1.753307, 0.764463, 14.590036], [-0.003537, 2.331036, 15.442981], [-0.003598, 0.015991, 16.295298], [1.753215, 1.558161, 17.005949], [3.510183, 3.143068, 17.817278], [-0.003548, 5.513685, 0.82262], [1.753265, 7.055855, 1.533271], [1.753204, 4.740811, 2.385587], [-0.00364, 6.307383, 3.238532], [1.753419, 0.00957, 3.758361], [-0.004206, 1.59203, 12.975297], [-0.003781, 7.066245, 11.877654], [1.753009, 0.767735, 11.354159], [1.753065, 6.254244, 10.513047], [-0.003756, 0.019223, 9.649158], [-0.003617, 5.500197, 8.914284], [1.753422, 7.052623, 8.17941], [-0.003398, 0.817602, 7.315522], [-0.003342, 6.304111, 6.474409], [1.753448, 0.005601, 5.950914], [1.753873, 5.479817, 4.853271]]}, "relaxed_by_dft_angstrom": {"symbols": ["Co", "Co", "Co", "Co", "Co", "Co", "Co", "Co", "Co", "Co", "Co", "Co", "Co", "Co", "Co", "Co", "Co", "Co", "Co", "Co", "Co", "Co", "Co", "Co", "Co", "Co", "Co", "Co", "Co", "Co", "Co", "Co", "Co", "Co", "Co", "Co", "Co", "Co", "Co", "Co", "Co", "Co", "Co", "Co", "Co", "Co", "Co", "Co", "Co", "Co", "Co", "Co", "Co", "Co", "Co", "Co", "Co", "Co", "Co", "Co", "Co", "Co", "Co", "Co", "Co", "Co", "Co", "Co", "Co", "Co", "Co", "Co", "Co", "Co", "Co", "Co", "Co", "Co", "Co", "Co", "Co", "Co", "Co", "Co", "Co", "Co", "Co", "Co"], "cell": [[7.0276, 0.0, 0.0], [0.0, 7.857096, 0.0], [-1.7569, -0.78571, 17.805987]], "positions": [[1.753403, 3.126752, 14.063715], [3.510309, 4.68473, 14.605615], [1.753304, 6.254845, 15.459917], [1.75337, 3.94184, 16.287407], [3.510266, 5.491234, 17.007361], [5.267083, -0.78548, 17.817278], [1.753201, 1.580612, 0.821207], [3.510097, 3.130007, 1.541161], [3.510163, 0.817001, 2.368651], [1.753158, 2.387116, 3.222953], [3.510063, 3.945094, 3.764853], [1.753025, 5.52484, 12.976732], [1.752983, 3.131037, 11.879602], [3.509924, 4.687573, 11.351225], [3.509956, 2.321942, 10.498071], [1.753191, 3.946679, 9.653115], [1.753283, 1.571649, 8.914284], [3.510276, 3.125167, 8.175454], [1.753511, 4.749904, 7.330497], [1.753543, 2.384273, 6.477343], [3.510484, 3.940809, 5.948966], [3.510442, 1.547006, 4.851836], [3.510303, 7.0553, 14.063715], [5.267209, 0.756182, 14.605615], [3.510204, 2.326297, 15.459917], [3.51027, 0.013292, 16.287407], [5.267166, 1.562686, 17.007361], [-0.003617, 3.143068, 17.817278], [3.510101, 5.50916, 0.821207], [5.266997, 7.058555, 1.541161], [5.267063, 4.745549, 2.368651], [3.510058, 6.315664, 3.222953], [5.266963, 0.016546, 3.764853], [3.509925, 1.596292, 12.976732], [3.509883, 7.059585, 11.879602], [5.266824, 0.759025, 11.351225], [5.266856, 6.25049, 10.498071], [3.510091, 0.018131, 9.653115], [3.510183, 5.500197, 8.914284], [5.267176, 7.053715, 8.175454], [3.510411, 0.821356, 7.330497], [3.510443, 6.312821, 6.477343], [5.267384, 0.012261, 5.948966], [5.267342, 5.475554, 4.851836], [5.267203, 3.126752, 14.063715], [-0.003491, 4.68473, 14.605615], [5.267104, 6.254845, 15.459917], [5.26717, 3.94184, 16.287407], [-0.003534, 5.491234, 17.007361], [1.753283, -0.78548, 17.817278], [5.267001, 1.580612, 0.821207], [-0.003703, 3.130007, 1.541161], [-0.003637, 0.817001, 2.368651], [5.266958, 2.387116, 3.222953], [-0.003737, 3.945094, 3.764853], [5.266825, 5.52484, 12.976732], [5.266783, 3.131037, 11.879602], [-0.003876, 4.687573, 11.351225], [-0.003844, 2.321942, 10.498071], [5.266991, 3.946679, 9.653115], [5.267083, 1.571649, 8.914284], [-0.003524, 3.125167, 8.175454], [5.267311, 4.749904, 7.330497], [5.267343, 2.384273, 6.477343], [-0.003316, 3.940809, 5.948966], [-0.003358, 1.547006, 4.851836], [-0.003497, 7.0553, 14.063715], [1.753409, 0.756182, 14.605615], [-0.003596, 2.326297, 15.459917], [-0.00353, 0.013292, 16.287407], [1.753366, 1.562686, 17.007361], [3.510183, 3.143068, 17.817278], [-0.003699, 5.50916, 0.821207], [1.753197, 7.058555, 1.541161], [1.753263, 4.745549, 2.368651], [-0.003742, 6.315664, 3.222953], [1.753163, 0.016546, 3.764853], [-0.003875, 1.596292, 12.976732], [-0.003917, 7.059585, 11.879602], [1.753024, 0.759025, 11.351225], [1.753056, 6.25049, 10.498071], [-0.003709, 0.018131, 9.653115], [-0.003617, 5.500197, 8.914284], [1.753376, 7.053715, 8.175454], [-0.003389, 0.821356, 7.330497], [-0.003357, 6.312821, 6.477343], [1.753584, 0.012261, 5.948966], [1.753542, 5.475554, 4.851836]]}}, {"cell": "Σ5(210) tilt boundary with one B", "site": "interstitial, 9 neighbours at 2.05–2.37 Å and the next at 2.88", "energy_from_the_grain_eV": -2.211, "dft_version": "0.2.0", "k_mesh": [5, 4, 2], "energy_eV": -451723.86954253423, "stress_GPa": [[1.4663, -0.0097, 0.0089], [-0.0097, 2.793, 0.0145], [0.0089, 0.0145, -0.5097]], "total_site_moment_bohr_magnetons": 170.57, "start_made_by": "relaxation in the learned potential PET-OMat", "start_angstrom": {"symbols": ["Co", "Co", "Co", "Co", "Co", "Co", "Co", "Co", "Co", "Co", "Co", "Co", "Co", "Co", "Co", "Co", "Co", "Co", "Co", "Co", "Co", "Co", "Co", "Co", "Co", "Co", "Co", "Co", "Co", "Co", "Co", "Co", "Co", "Co", "Co", "Co", "Co", "Co", "Co", "Co", "Co", "Co", "Co", "Co", "Co", "Co", "Co", "Co", "Co", "Co", "Co", "Co", "Co", "Co", "Co", "Co", "Co", "Co", "Co", "Co", "Co", "Co", "Co", "Co", "Co", "Co", "Co", "Co", "Co", "Co", "Co", "Co", "Co", "Co", "Co", "Co", "Co", "Co", "Co", "Co", "Co", "Co", "Co", "Co", "Co", "Co", "Co", "Co", "B"], "cell": [[7.0276, 0.0, 0.0], [0.0, 7.857096, 0.0], [-1.7569, -0.78571, 17.805987]], "positions": [[1.758699, 3.122248, 14.067536], [3.515865, 4.677999, 14.605568], [1.759766, 6.248199, 15.459476], [1.758735, 3.937787, 16.288793], [3.516589, 5.488576, 17.00669], [5.269497, -0.790525, 17.81216], [1.759663, 1.563359, 0.768648], [3.530864, 3.126831, 1.533036], [3.527776, 0.813703, 2.365731], [1.760191, 2.35165, 3.055921], [3.49743, 3.953881, 3.749787], [1.760424, 5.521808, 12.980355], [1.76018, 3.126519, 11.886976], [3.515418, 4.684539, 11.361129], [3.522128, 2.317711, 10.521793], [1.760373, 3.941917, 9.661937], [1.760402, 1.556278, 8.98297], [3.532097, 3.127164, 8.196787], [1.760093, 4.779608, 7.364233], [1.7604, 2.351946, 6.660538], [3.497915, 3.954696, 5.978135], [3.410381, 1.611376, 4.858756], [3.51824, 7.047646, 14.068243], [5.273886, 0.748655, 14.603915], [3.515164, 2.320692, 15.456521], [3.516463, 0.009869, 16.285884], [5.27036, 1.55755, 16.99649], [0.003556, 3.135113, 17.819813], [3.523187, 5.510832, 0.817289], [5.273848, 7.054169, 1.546074], [5.273847, 4.735952, 2.366978], [3.534595, 6.319749, 3.229019], [5.273896, 0.038208, 3.776558], [3.522631, 1.594226, 12.985409], [3.521297, 7.051644, 11.888532], [5.273325, 0.756976, 11.365343], [5.272934, 6.248799, 10.506472], [3.523477, 0.01721, 9.66964], [3.52211, 5.505534, 8.929471], [5.274318, 7.05263, 8.180936], [3.530927, 0.823013, 7.346882], [3.535342, 6.321973, 6.481038], [5.274385, 0.039192, 5.948791], [5.273818, 5.427804, 4.858594], [5.276069, 3.122767, 14.076179], [0.004659, 4.679161, 14.607565], [5.274447, 6.246858, 15.459797], [5.27542, 3.938449, 16.291965], [0.003658, 5.487204, 17.010536], [1.764269, -0.790791, 17.812817], [5.273766, 1.577574, 0.820877], [-0.010835, 3.127158, 1.532995], [-0.007437, 0.813751, 2.365841], [5.273491, 2.393309, 3.281831], [0.023449, 3.953455, 3.749794], [5.273951, 5.517182, 12.982216], [5.274274, 3.130041, 11.897535], [0.004006, 4.684585, 11.360749], [-0.001859, 2.317181, 10.522576], [5.274285, 3.951443, 9.680547], [5.274016, 1.573716, 8.927044], [-0.011029, 3.127265, 8.196904], [5.274557, 4.744849, 7.347354], [5.273753, 2.396641, 6.427791], [0.023492, 3.953595, 5.977748], [0.109024, 1.611133, 4.858687], [0.002498, 7.044716, 14.061163], [1.760284, 0.749082, 14.595662], [0.005295, 2.318528, 15.463572], [0.004021, 0.002615, 16.270997], [1.763818, 1.556882, 16.996737], [3.516659, 3.143337, 17.804632], [-0.003107, 5.51148, 0.818219], [1.760145, 7.064842, 1.537822], [1.760299, 4.767139, 2.345316], [-0.014677, 6.319657, 3.229747], [1.76009, -0.000469, 3.764372], [-0.00201, 1.592725, 12.987345], [-0.000414, 7.051261, 11.883617], [1.760145, 0.746885, 11.394265], [1.761188, 6.248729, 10.505886], [-0.002779, 0.017799, 9.667885], [-0.001073, 5.505974, 8.930277], [1.760746, 7.064585, 8.191175], [-0.010207, 0.823012, 7.345947], [-0.01501, 6.321648, 6.480319], [1.76062, 9.6e-05, 5.964945], [1.760924, 5.497956, 4.857751], [1.760916, 3.317404, 4.864784]]}, "relaxed_by_dft_angstrom": {"symbols": ["Co", "Co", "Co", "Co", "Co", "Co", "Co", "Co", "Co", "Co", "Co", "Co", "Co", "Co", "Co", "Co", "Co", "Co", "Co", "Co", "Co", "Co", "Co", "Co", "Co", "Co", "Co", "Co", "Co", "Co", "Co", "Co", "Co", "Co", "Co", "Co", "Co", "Co", "Co", "Co", "Co", "Co", "Co", "Co", "Co", "Co", "Co", "Co", "Co", "Co", "Co", "Co", "Co", "Co", "Co", "Co", "Co", "Co", "Co", "Co", "Co", "Co", "Co", "Co", "Co", "Co", "Co", "Co", "Co", "Co", "Co", "Co", "Co", "Co", "Co", "Co", "Co", "Co", "Co", "Co", "Co", "Co", "Co", "Co", "Co", "Co", "Co", "Co", "B"], "cell": [[7.0276, 0.0, 0.0], [0.0, 7.857096, 0.0], [-1.7569, -0.78571, 17.805987]], "positions": [[1.758578, 3.123154, 14.068057], [3.516808, 4.678261, 14.602828], [1.761281, 6.248479, 15.458826], [1.761154, 3.936709, 16.29178], [3.517241, 5.48737, 17.007847], [5.268004, -0.790497, 17.813793], [1.760268, 1.57232, 0.781251], [3.534019, 3.128689, 1.535063], [3.52327, 0.815831, 2.372861], [1.760021, 2.368451, 3.053997], [3.489331, 3.952398, 3.749057], [1.760615, 5.519358, 12.978623], [1.761158, 3.124844, 11.885869], [3.516211, 4.684184, 11.352466], [3.521508, 2.313443, 10.522152], [1.759667, 3.943612, 9.663695], [1.759995, 1.559782, 8.974155], [3.534383, 3.125795, 8.197213], [1.760287, 4.782631, 7.356351], [1.760631, 2.363473, 6.681651], [3.493578, 3.94744, 5.978404], [3.38992, 1.600049, 4.860281], [3.517655, 7.05038, 14.0671], [5.275834, 0.747755, 14.603353], [3.516561, 2.320811, 15.456097], [3.516704, 0.009552, 16.28803], [5.270899, 1.554973, 16.998349], [0.003587, 3.138027, 17.812678], [3.523986, 5.513091, 0.815598], [5.27402, 7.057927, 1.547229], [5.274005, 4.73947, 2.383481], [3.533989, 6.315481, 3.242613], [5.273851, 0.046192, 3.776949], [3.520382, 1.593481, 12.986961], [3.519294, 7.052815, 11.887895], [5.273222, 0.753306, 11.369142], [5.273805, 6.248122, 10.50725], [3.525859, 0.011843, 9.666457], [3.523257, 5.504217, 8.929295], [5.27416, 7.053694, 8.178329], [3.524144, 0.819133, 7.341951], [3.53734, 6.313839, 6.463901], [5.273995, 0.047678, 5.948403], [5.274119, 5.432113, 4.855463], [5.275989, 3.123989, 14.073123], [0.004107, 4.678002, 14.604907], [5.273244, 6.247789, 15.458816], [5.273446, 3.936957, 16.294242], [0.00338, 5.486821, 17.00864], [1.766216, -0.790503, 17.813965], [5.27407, 1.578846, 0.82288], [-0.013547, 3.12864, 1.53494], [-0.002812, 0.815663, 2.372996], [5.274173, 2.390398, 3.28384], [0.031087, 3.952556, 3.748968], [5.273436, 5.516348, 12.980505], [5.272447, 3.128698, 11.891838], [0.003539, 4.683329, 11.354916], [-0.001534, 2.313329, 10.523426], [5.274191, 3.948512, 9.675034], [5.274046, 1.569693, 8.924846], [-0.01389, 3.125539, 8.196985], [5.274053, 4.747477, 7.329804], [5.274245, 2.387177, 6.442092], [0.027069, 3.947643, 5.978451], [0.130725, 1.600308, 4.860576], [0.003183, 7.045615, 14.062794], [1.758641, 0.748637, 14.599662], [0.004111, 2.318218, 15.461154], [0.003753, 0.003357, 16.277831], [1.76348, 1.554883, 16.998712], [3.517077, 3.141852, 17.807508], [-0.003501, 5.513559, 0.81675], [1.760139, 7.063704, 1.532796], [1.760324, 4.773478, 2.34984], [-0.013553, 6.315395, 3.243102], [1.760392, -0.005795, 3.758398], [-0.000172, 1.595124, 12.986402], [0.000571, 7.053911, 11.88557], [1.760613, 0.748616, 11.384003], [1.759978, 6.24753, 10.506745], [-0.005469, 0.01262, 9.665713], [-0.0031, 5.504281, 8.929585], [1.760245, 7.062381, 8.192235], [-0.003622, 0.819407, 7.341212], [-0.016408, 6.313935, 6.463604], [1.76039, -0.009899, 5.964932], [1.760821, 5.539297, 4.857248], [1.760118, 3.320117, 4.872303]]}}, {"cell": "Σ5(210) tilt boundary with one B", "site": "in place of one Co, 0.5 Å from site 1, with like sites only 2.18 Å apart, 9 neighbours at 2.13–2.23 Å and the next at 3.09", "energy_from_the_grain_eV": -2.033, "dft_version": "0.2.0", "k_mesh": [5, 4, 2], "energy_eV": -446592.0433086626, "stress_GPa": [[2.3986, -0.0085, 0.0084], [-0.0085, 4.0575, -1.7317], [0.0084, -1.7317, 2.966]], "total_site_moment_bohr_magnetons": 169.97, "start_made_by": "relaxation in the learned potential PET-OMat", "start_angstrom": {"symbols": ["Co", "Co", "Co", "Co", "Co", "Co", "Co", "Co", "Co", "Co", "Co", "Co", "Co", "Co", "Co", "Co", "Co", "Co", "Co", "Co", "Co", "Co", "Co", "Co", "Co", "Co", "Co", "Co", "Co", "Co", "Co", "Co", "Co", "Co", "Co", "Co", "Co", "Co", "Co", "Co", "Co", "Co", "Co", "Co", "Co", "Co", "Co", "Co", "Co", "Co", "Co", "Co", "Co", "Co", "Co", "Co", "Co", "Co", "Co", "Co", "Co", "Co", "Co", "Co", "Co", "Co", "Co", "Co", "Co", "Co", "Co", "Co", "Co", "Co", "Co", "Co", "Co", "Co", "B", "Co", "Co", "Co", "Co", "Co", "Co", "Co", "Co", "Co"], "cell": [[7.0276, 0.0, 0.0], [0.0, 7.857096, 0.0], [-1.7569, -0.78571, 17.805987]], "positions": [[1.79945, 3.501353, 13.885426], [3.509692, 4.985523, 14.563292], [1.714542, 6.527933, 15.400365], [1.755632, 4.167818, 16.229009], [3.5095, 5.720084, 16.951748], [5.273563, -0.590657, 17.775333], [1.750846, 1.749056, 0.78678], [3.510315, 3.286375, 1.52829], [3.508212, 0.954544, 2.341127], [1.745315, 2.488719, 3.235156], [3.507506, 4.027438, 3.767823], [1.717475, 5.817121, 12.965038], [1.820964, 2.75304, 11.793465], [3.510837, 4.546429, 11.626563], [3.509673, 1.846397, 10.512215], [1.771582, 3.720549, 9.726225], [1.72292, 1.324149, 8.949089], [3.511722, 2.890495, 8.238651], [1.756808, 4.524949, 7.350918], [1.742363, 2.175613, 6.556731], [3.511871, 3.736573, 5.966152], [3.509486, 1.496549, 4.858453], [3.508298, 7.308686, 14.004776], [5.29377, 1.042025, 14.57689], [3.509786, 2.593084, 15.392026], [3.509468, 0.255172, 16.230619], [5.274055, 1.783163, 16.968471], [-0.005344, 3.339797, 17.79777], [3.513873, 5.681426, 0.79342], [5.267629, 7.215648, 1.520572], [5.265907, 4.88185, 2.352368], [3.510038, 6.414878, 3.238027], [5.256803, 0.116637, 3.756985], [3.510432, 1.621815, 12.995472], [3.510148, 7.070777, 11.771252], [5.630716, 0.349353, 11.805361], [5.327292, 5.985145, 10.542469], [3.5111, -0.278501, 9.558406], [3.511088, 5.244507, 9.019795], [5.303079, 6.820626, 8.210703], [3.512677, 0.618397, 7.312531], [3.512109, 6.106686, 6.576169], [5.272112, -0.186815, 5.944457], [5.244442, 5.403369, 4.87011], [5.219406, 3.501319, 13.8846], [-0.004864, 4.953998, 14.55394], [5.302988, 6.528567, 15.399579], [5.263039, 4.168839, 16.230707], [-0.004838, 5.699959, 16.976963], [1.744769, -0.590558, 17.775385], [5.267714, 1.752361, 0.799451], [-0.005263, 3.284099, 1.531336], [-0.003264, 0.947042, 2.346484], [5.273574, 2.490611, 3.247114], [-0.002859, 4.051734, 3.765346], [5.303314, 5.818037, 12.964567], [5.198977, 2.752226, 11.792448], [-0.003552, 4.403772, 11.689075], [-0.002935, 2.064349, 10.507019], [5.252247, 3.721133, 9.72635], [5.298311, 1.324133, 8.950829], [-0.00283, 2.910014, 8.21718], [5.266356, 4.524448, 7.350904], [5.28045, 2.175477, 6.554862], [-0.000994, 3.739147, 5.949011], [-0.002301, 1.470569, 4.866566], [-0.003079, 7.375816, 13.74274], [1.725309, 1.043036, 14.577957], [-0.005443, 2.625295, 15.432058], [-0.004554, 0.228787, 16.162295], [1.744794, 1.783416, 16.968417], [3.51013, 3.334563, 17.776942], [-0.009038, 5.681466, 0.799872], [1.751303, 7.211549, 1.529946], [1.753094, 4.884399, 2.353937], [-0.004998, 6.424048, 3.275685], [1.761617, 0.116198, 3.76231], [-0.003578, 1.977525, 13.074305], [-0.003668, 6.533099, 11.767171], [1.389657, 0.349654, 11.80594], [1.694134, 5.984232, 10.542919], [-0.002334, -0.265936, 9.794575], [-0.00332, 5.233801, 8.962026], [1.718818, 6.819684, 8.211937], [-0.003664, 0.578127, 7.378916], [-0.003556, 6.097062, 6.51083], [1.752432, -0.186502, 5.949149], [1.776598, 5.407073, 4.872058]]}, "relaxed_by_dft_angstrom": {"symbols": ["Co", "Co", "Co", "Co", "Co", "Co", "Co", "Co", "Co", "Co", "Co", "Co", "Co", "Co", "Co", "Co", "Co", "Co", "Co", "Co", "Co", "Co", "Co", "Co", "Co", "Co", "Co", "Co", "Co", "Co", "Co", "Co", "Co", "Co", "Co", "Co", "Co", "Co", "Co", "Co", "Co", "Co", "Co", "Co", "Co", "Co", "Co", "Co", "Co", "Co", "Co", "Co", "Co", "Co", "Co", "Co", "Co", "Co", "Co", "Co", "Co", "Co", "Co", "Co", "Co", "Co", "Co", "Co", "Co", "Co", "Co", "Co", "Co", "Co", "Co", "Co", "Co", "Co", "B", "Co", "Co", "Co", "Co", "Co", "Co", "Co", "Co", "Co"], "cell": [[7.0276, 0.0, 0.0], [0.0, 7.857096, 0.0], [-1.7569, -0.78571, 17.805987]], "positions": [[1.78648, 3.51566, 13.858592], [3.510332, 4.988729, 14.545861], [1.730039, 6.529221, 15.385083], [1.759761, 4.163558, 16.212808], [3.510329, 5.712786, 16.948], [5.27186, -0.592841, 17.77265], [1.752032, 1.748974, 0.770745], [3.509186, 3.282253, 1.519541], [3.507979, 0.94099, 2.334654], [1.750249, 2.47164, 3.234836], [3.510944, 4.009524, 3.776908], [1.70688, 5.824735, 12.974048], [1.806867, 2.7182, 11.774422], [3.510336, 4.529866, 11.683343], [3.509699, 1.868863, 10.515251], [1.752276, 3.742699, 9.729767], [1.725001, 1.325735, 8.96217], [3.510217, 2.902943, 8.24687], [1.757217, 4.532564, 7.363417], [1.741167, 2.182354, 6.581859], [3.509677, 3.737416, 5.97499], [3.509831, 1.484226, 4.887292], [3.510046, 7.340526, 13.972919], [5.29103, 1.050563, 14.558175], [3.510623, 2.59297, 15.363591], [3.510174, 0.249629, 16.222564], [5.27122, 1.780656, 16.959696], [-0.004211, 3.337912, 17.791032], [3.51133, 5.680346, 0.782058], [5.267714, 7.208444, 1.514166], [5.266517, 4.8673, 2.343046], [3.510403, 6.397307, 3.23231], [5.259999, 0.093099, 3.765047], [3.509614, 1.66537, 13.006959], [3.510069, 7.080683, 11.752207], [5.638425, 0.338816, 11.827145], [5.323229, 6.010458, 10.544621], [3.509976, -0.263469, 9.564373], [3.510348, 5.244621, 9.02758], [5.296451, 6.830397, 8.21239], [3.511044, 0.626939, 7.322426], [3.510584, 6.112176, 6.593591], [5.271998, -0.178602, 5.952139], [5.250252, 5.397335, 4.895264], [5.234265, 3.516033, 13.858425], [-0.003605, 4.961778, 14.566664], [5.290678, 6.529628, 15.385202], [5.260873, 4.164358, 16.214355], [-0.003653, 5.698591, 16.971228], [1.748533, -0.593151, 17.772681], [5.268405, 1.751653, 0.790469], [-0.00287, 3.280734, 1.519719], [-0.001627, 0.936631, 2.341428], [5.269811, 2.471496, 3.23976], [-0.004701, 4.022142, 3.772335], [5.312941, 5.825658, 12.97452], [5.212925, 2.716379, 11.774858], [-0.005039, 4.425563, 11.636472], [-0.003616, 2.041565, 10.521114], [5.267519, 3.742835, 9.730542], [5.295116, 1.326054, 8.962776], [-0.003943, 2.920853, 8.226037], [5.263394, 4.531913, 7.362794], [5.279319, 2.18259, 6.580045], [-0.002799, 3.742491, 5.960205], [-0.003251, 1.470242, 4.891322], [-0.003004, 7.369683, 13.770659], [1.729286, 1.051028, 14.559263], [-0.003806, 2.622604, 15.413121], [-0.00348, 0.226778, 16.164819], [1.749316, 1.781089, 16.960685], [3.510811, 3.333251, 17.775495], [-0.004775, 5.681161, 0.78688], [1.752432, 7.209187, 1.521697], [1.753533, 4.869019, 2.346924], [-0.004381, 6.402341, 3.258013], [1.760127, 0.091527, 3.769433], [-0.003473, 1.957438, 13.083489], [-0.003639, 6.552537, 11.758525], [1.381841, 0.339244, 11.825997], [1.696769, 6.009879, 10.544931], [-0.004219, -0.265147, 9.785362], [-0.003962, 5.246958, 8.955519], [1.723502, 6.830076, 8.213305], [-0.00424, 0.585519, 7.390755], [-0.003706, 6.102798, 6.532542], [1.748663, -0.178206, 5.955112], [1.770392, 5.397072, 4.896315]]}}, {"cell": "Σ5(210) tilt boundary with one B", "site": "interstitial, with the grains slid, 9 neighbours at 2.05–2.23 Å and the next at 2.78", "energy_from_the_grain_eV": -1.82, "dft_version": "0.2.0", "k_mesh": [5, 4, 2], "energy_eV": -451723.44371234014, "stress_GPa": [[0.1606, -0.0312, 0.0476], [-0.0312, 2.1409, 0.3738], [0.0476, 0.3738, 1.8996]], "total_site_moment_bohr_magnetons": 171.69, "start_made_by": "relaxation in the learned potential PET-OMat", "start_angstrom": {"symbols": ["Co", "Co", "Co", "Co", "Co", "Co", "Co", "Co", "Co", "Co", "Co", "Co", "Co", "Co", "Co", "Co", "Co", "Co", "Co", "Co", "Co", "Co", "Co", "Co", "Co", "Co", "Co", "Co", "Co", "Co", "Co", "Co", "Co", "Co", "Co", "Co", "Co", "Co", "Co", "Co", "Co", "Co", "Co", "Co", "Co", "Co", "Co", "Co", "Co", "Co", "Co", "Co", "Co", "Co", "Co", "Co", "Co", "Co", "Co", "Co", "Co", "Co", "Co", "Co", "Co", "Co", "Co", "Co", "Co", "Co", "Co", "Co", "Co", "Co", "Co", "Co", "Co", "Co", "Co", "Co", "Co", "Co", "Co", "Co", "Co", "Co", "Co", "Co", "B"], "cell": [[7.0276, 0.0, 0.0], [0.0, 7.857096, 0.0], [-1.7569, -0.78571, 17.805987]], "positions": [[1.75281, 3.293049, 14.15045], [3.781226, 4.492878, 14.226041], [1.75373, 5.61383, 15.502423], [1.749233, 3.410616, 16.438988], [3.523766, 5.027407, 17.063089], [5.263929, -1.221258, 17.932169], [1.725819, 1.149054, 0.944764], [3.523309, 2.722717, 1.68844], [3.541488, 0.366178, 2.439891], [1.75853, 1.983217, 3.221395], [3.476784, 3.476248, 4.043052], [1.753449, 5.78922, 12.980714], [1.754046, 3.629754, 11.886373], [3.546232, 5.210344, 11.358586], [3.571892, 2.867269, 10.503308], [1.760944, 4.484113, 9.665228], [1.758283, 2.134333, 8.945239], [3.479081, 3.591006, 8.172967], [1.727077, 5.489296, 7.344492], [1.793127, 2.63437, 5.967553], [3.424388, 4.436, 6.09852], [3.402251, 1.164362, 4.819047], [3.386887, 6.923012, 14.278411], [5.265779, 0.424775, 13.901756], [3.242703, 1.678455, 15.340365], [3.488163, -0.472742, 16.522986], [5.269269, 1.148127, 16.822961], [-0.049961, 2.670254, 17.845676], [3.51787, 5.04606, 0.897274], [5.270465, 6.618227, 1.668242], [5.268969, 4.254003, 2.438812], [3.54006, 5.864911, 3.244291], [5.266653, -0.456184, 4.047765], [3.499338, 2.143316, 12.859713], [3.512347, 7.609566, 12.058626], [5.265192, 1.306433, 11.360559], [5.26145, 6.785313, 10.536544], [3.583615, 0.519298, 9.708414], [3.540847, 6.004245, 8.923356], [5.276946, 7.501525, 8.11947], [3.393649, 1.289772, 7.348464], [3.796589, 6.733996, 6.066633], [5.283615, 0.691998, 6.071784], [5.274163, 5.067902, 4.786823], [5.266086, 2.612187, 14.349584], [-0.276212, 4.491648, 14.230445], [5.264608, 6.02573, 15.535824], [5.269982, 3.623192, 16.322182], [-0.0164, 5.022293, 17.057836], [1.756637, -1.268395, 17.934158], [5.297502, 1.171072, 0.951153], [-0.012716, 2.693794, 1.638379], [-0.031684, 0.35865, 2.475186], [5.265404, 1.947242, 3.380168], [0.029665, 3.473265, 3.994687], [5.266283, 6.040645, 12.954777], [5.266706, 3.705113, 12.185356], [-0.040792, 5.209355, 11.358456], [-0.066075, 2.867241, 10.510533], [5.259257, 4.420171, 9.731651], [5.26454, 2.072141, 8.77213], [0.026223, 3.612218, 8.2095], [5.28054, 5.184142, 7.402831], [5.22226, 2.93377, 6.140917], [0.073556, 4.33635, 6.092326], [0.119079, 1.186662, 4.828895], [0.117528, 6.921105, 14.275771], [1.752552, 0.682243, 13.554727], [0.261517, 1.676622, 15.342513], [0.01938, -0.479516, 16.518076], [1.751951, 1.104629, 17.242086], [3.556795, 2.672456, 17.820717], [-0.010982, 5.055107, 0.913939], [1.749574, 6.606342, 1.637877], [1.753664, 4.295686, 2.441489], [-0.035933, 5.871167, 3.235411], [1.758966, -0.393005, 3.872512], [0.00562, 2.141762, 12.861666], [-0.006915, 7.608079, 12.054183], [1.753922, 1.280178, 11.198287], [1.75674, 6.743534, 10.618796], [-0.07836, 0.526578, 9.709938], [-0.037064, 6.006896, 8.960921], [1.745998, 7.61125, 8.415541], [0.123202, 1.330666, 7.345958], [-0.286342, 6.686925, 6.045016], [1.745935, -0.029143, 6.138093], [1.734469, 5.302741, 4.812589], [1.753707, -0.020727, 15.452557]]}, "relaxed_by_dft_angstrom": {"symbols": ["Co", "Co", "Co", "Co", "Co", "Co", "Co", "Co", "Co", "Co", "Co", "Co", "Co", "Co", "Co", "Co", "Co", "Co", "Co", "Co", "Co", "Co", "Co", "Co", "Co", "Co", "Co", "Co", "Co", "Co", "Co", "Co", "Co", "Co", "Co", "Co", "Co", "Co", "Co", "Co", "Co", "Co", "Co", "Co", "Co", "Co", "Co", "Co", "Co", "Co", "Co", "Co", "Co", "Co", "Co", "Co", "Co", "Co", "Co", "Co", "Co", "Co", "Co", "Co", "Co", "Co", "Co", "Co", "Co", "Co", "Co", "Co", "Co", "Co", "Co", "Co", "Co", "Co", "Co", "Co", "Co", "Co", "Co", "Co", "Co", "Co", "Co", "Co", "B"], "cell": [[7.0276, 0.0, 0.0], [0.0, 7.857096, 0.0], [-1.7569, -0.78571, 17.805987]], "positions": [[1.752424, 3.285188, 14.148895], [3.766753, 4.501312, 14.201634], [1.753684, 5.62912, 15.492558], [1.750342, 3.423122, 16.428104], [3.514686, 5.014444, 17.065525], [5.263052, -1.235133, 17.931595], [1.726677, 1.140157, 0.933476], [3.51912, 2.708003, 1.682141], [3.534931, 0.345588, 2.456188], [1.759835, 1.948664, 3.225533], [3.465756, 3.446515, 4.03767], [1.754237, 5.811555, 12.964835], [1.753706, 3.647517, 11.908063], [3.540051, 5.224278, 11.364362], [3.561175, 2.875682, 10.519267], [1.759144, 4.496119, 9.679519], [1.757934, 2.137629, 8.953567], [3.463293, 3.619082, 8.189803], [1.724376, 5.455107, 7.336277], [1.795521, 2.665032, 5.923685], [3.447766, 4.467217, 6.098299], [3.410019, 1.161083, 4.794929], [3.400449, 6.942634, 14.289651], [5.266743, 0.442155, 13.823349], [3.234636, 1.651373, 15.307956], [3.501037, -0.475802, 16.528883], [5.268932, 1.158002, 16.852315], [-0.038193, 2.661255, 17.858296], [3.51763, 5.039701, 0.897065], [5.265579, 6.604034, 1.6604], [5.26917, 4.24376, 2.455866], [3.526652, 5.849434, 3.264869], [5.274214, -0.489472, 4.020675], [3.52042, 2.140426, 12.855529], [3.512176, 7.613338, 12.052971], [5.264653, 1.319554, 11.35242], [5.262114, 6.803069, 10.543713], [3.567428, 0.526287, 9.709289], [3.53888, 6.021094, 8.920256], [5.282615, 7.537609, 8.11092], [3.421159, 1.307796, 7.350254], [3.787167, 6.757506, 6.074603], [5.284627, 0.70191, 6.029212], [5.273713, 5.059144, 4.773811], [5.266832, 2.609924, 14.373886], [-0.262552, 4.501895, 14.198446], [5.265904, 5.992133, 15.531175], [5.268812, 3.592056, 16.348413], [-0.007671, 5.012809, 17.06112], [1.757581, -1.277171, 17.920843], [5.292752, 1.157353, 0.950311], [-0.008494, 2.688396, 1.639287], [-0.023965, 0.341196, 2.480244], [5.269407, 1.932406, 3.370459], [0.046124, 3.439832, 3.996601], [5.263861, 6.035981, 12.951119], [5.264344, 3.72049, 12.188259], [-0.037122, 5.22099, 11.369439], [-0.057656, 2.878611, 10.523284], [5.257436, 4.427377, 9.737815], [5.26207, 2.093626, 8.812591], [0.035989, 3.628767, 8.212005], [5.282157, 5.213569, 7.403628], [5.215928, 2.93278, 6.289265], [0.047061, 4.356816, 6.088363], [0.111029, 1.186066, 4.801969], [0.104955, 6.940554, 14.283768], [1.751981, 0.673808, 13.515245], [0.272344, 1.65054, 15.308065], [0.005841, -0.483732, 16.521569], [1.754721, 1.096778, 17.24651], [3.546927, 2.663559, 17.846115], [-0.00906, 5.055162, 0.912074], [1.755133, 6.602347, 1.639513], [1.753918, 4.274851, 2.446248], [-0.024865, 5.850077, 3.247029], [1.750104, -0.43762, 3.907063], [-0.015726, 2.140114, 12.85505], [-0.008767, 7.612806, 12.047225], [1.752627, 1.294435, 11.206135], [1.754791, 6.753151, 10.621025], [-0.062972, 0.536865, 9.709872], [-0.03723, 6.018678, 8.962439], [1.742176, 7.592799, 8.394156], [0.095558, 1.350823, 7.336683], [-0.262769, 6.701335, 6.035673], [1.748313, 0.023496, 6.157805], [1.738424, 5.25316, 4.802362], [1.75384, -0.015646, 15.448917]]}}, {"cell": "clean Σ5(310) tilt boundary", "dft_version": "0.2.0", "k_mesh": [5, 4, 2], "energy_eV": -492618.604804432, "stress_GPa": [[0.0488, 0.0481, -0.0132], [0.0481, 1.1617, 0.0395], [-0.0132, 0.0395, 0.5342]], "total_site_moment_bohr_magnetons": 187.54, "start_made_by": "relaxation in the learned potential PET-OMat", "start_angstrom": {"symbols": ["Co", "Co", "Co", "Co", "Co", "Co", "Co", "Co", "Co", "Co", "Co", "Co", "Co", "Co", "Co", "Co", "Co", "Co", "Co", "Co", "Co", "Co", "Co", "Co", "Co", "Co", "Co", "Co", "Co", "Co", "Co", "Co", "Co", "Co", "Co", "Co", "Co", "Co", "Co", "Co", "Co", "Co", "Co", "Co", "Co", "Co", "Co", "Co", "Co", "Co", "Co", "Co", "Co", "Co", "Co", "Co", "Co", "Co", "Co", "Co", "Co", "Co", "Co", "Co", "Co", "Co", "Co", "Co", "Co", "Co", "Co", "Co", "Co", "Co", "Co", "Co", "Co", "Co", "Co", "Co", "Co", "Co", "Co", "Co", "Co", "Co", "Co", "Co", "Co", "Co", "Co", "Co", "Co", "Co", "Co", "Co"], "cell": [[3.5138, 5.555806, 0.0], [-7.0276, 5.555806, 0.0], [0.0, 1.111161, 18.178242]], "positions": [[-2.636704, 10.810594, 14.196378], [-0.879789, 6.961, 14.578898], [-2.636742, 8.63243, 15.111154], [-4.393464, 4.709042, 15.663759], [-6.150515, 6.427801, 16.287619], [-0.879741, 8.071929, 16.793511], [-2.636578, 9.732866, 17.362056], [-4.393451, 5.840292, 17.896879], [-2.637217, 6.413641, 0.308053], [-0.88029, 8.076872, 0.842876], [-2.637127, 9.737809, 1.411421], [-0.880153, 5.826131, 1.917313], [-2.637203, 7.544891, 2.541173], [-0.880126, 9.177308, 3.093778], [-6.150879, 5.292933, 3.626034], [-0.880163, 6.999144, 4.008554], [-2.636998, 7.456499, 13.091003], [-0.879883, 9.191153, 13.092301], [-2.636728, 10.813626, 11.986656], [-0.880039, 6.962441, 11.600728], [-2.63668, 8.631593, 11.071899], [-4.393859, 4.705992, 10.527777], [-2.637061, 6.431985, 9.886999], [-0.880114, 8.075699, 9.394376], [-2.636754, 9.734039, 8.810556], [-4.393606, 5.821948, 8.317933], [-2.636809, 7.547941, 7.677155], [-0.880188, 9.178145, 7.133033], [-6.150629, 5.291491, 6.604204], [-0.88014, 6.996112, 6.218275], [-2.636985, 8.618585, 5.112631], [-4.39367, 4.797433, 5.113929], [0.877096, 5.254789, 14.196378], [-4.393589, 6.961, 14.578898], [0.877058, 3.076624, 15.111154], [-4.393464, 10.264847, 15.663759], [0.877085, 6.427801, 16.287619], [-4.393541, 8.071929, 16.793511], [0.877222, 4.177061, 17.362056], [2.634149, 5.840292, 17.896879], [-6.151017, 6.413641, 0.308053], [-4.39409, 8.076872, 0.842876], [0.876673, 4.182003, 1.411421], [-4.393953, 5.826131, 1.917313], [0.876597, 1.989085, 2.541173], [-4.393926, 9.177308, 3.093778], [0.876721, 5.292933, 3.626034], [-4.393963, 6.999144, 4.008554], [-6.150798, 7.456499, 13.091003], [-4.393683, 9.191153, 13.092301], [0.877072, 5.257821, 11.986656], [-4.393839, 6.962441, 11.600728], [0.87712, 3.075787, 11.071899], [-4.393859, 10.261798, 10.527777], [-6.150861, 6.431985, 9.886999], [-4.393914, 8.075699, 9.394376], [0.877046, 4.178233, 8.810556], [2.633994, 5.821948, 8.317933], [0.876991, 1.992135, 7.677155], [-4.393988, 9.178145, 7.133033], [0.876971, 5.291491, 6.604204], [-4.39394, 6.996112, 6.218275], [0.876815, 3.062779, 5.112631], [2.63393, 4.797433, 5.113929], [-2.636704, 5.254789, 14.196378], [2.634011, 6.961, 14.578898], [-2.636742, 3.076624, 15.111154], [-0.879664, 4.709042, 15.663759], [-2.636715, 6.427801, 16.287619], [-0.879741, 2.516124, 16.793511], [-2.636578, 4.177061, 17.362056], [-0.879651, 5.840292, 17.896879], [0.876583, 6.413641, 0.308053], [-0.88029, 2.521066, 0.842876], [-2.637127, 4.182003, 1.411421], [2.633647, 5.826131, 1.917313], [0.876597, 7.544891, 2.541173], [-0.880126, 3.621503, 3.093778], [-2.637079, 5.292933, 3.626034], [-0.880163, 1.443338, 4.008554], [0.876802, 7.456499, 13.091003], [-0.879883, 3.635347, 13.092301], [-2.636728, 5.257821, 11.986656], [2.633761, 6.962441, 11.600728], [-2.63668, 3.075787, 11.071899], [-0.880059, 4.705992, 10.527777], [0.876739, 6.431985, 9.886999], [-0.880114, 2.519893, 9.394376], [-2.636754, 4.178233, 8.810556], [-0.879806, 5.821948, 8.317933], [0.876991, 7.547941, 7.677155], [-0.880188, 3.62234, 7.133033], [-2.636829, 5.291491, 6.604204], [-0.88014, 1.440306, 6.218275], [-2.636985, 3.062779, 5.112631], [-0.87987, 4.797433, 5.113929]]}, "relaxed_by_dft_angstrom": {"symbols": ["Co", "Co", "Co", "Co", "Co", "Co", "Co", "Co", "Co", "Co", "Co", "Co", "Co", "Co", "Co", "Co", "Co", "Co", "Co", "Co", "Co", "Co", "Co", "Co", "Co", "Co", "Co", "Co", "Co", "Co", "Co", "Co", "Co", "Co", "Co", "Co", "Co", "Co", "Co", "Co", "Co", "Co", "Co", "Co", "Co", "Co", "Co", "Co", "Co", "Co", "Co", "Co", "Co", "Co", "Co", "Co", "Co", "Co", "Co", "Co", "Co", "Co", "Co", "Co", "Co", "Co", "Co", "Co", "Co", "Co", "Co", "Co", "Co", "Co", "Co", "Co", "Co", "Co", "Co", "Co", "Co", "Co", "Co", "Co", "Co", "Co", "Co", "Co", "Co", "Co", "Co", "Co", "Co", "Co", "Co", "Co"], "cell": [[3.5138, 5.555806, 0.0], [-7.0276, 5.555806, 0.0], [0.0, 1.111161, 18.178242]], "positions": [[-2.636446, 10.809522, 14.195969], [-0.879503, 6.940236, 14.581838], [-2.636291, 8.62345, 15.123669], [-4.393398, 4.700156, 15.673595], [-6.150312, 6.422511, 16.290955], [-0.879608, 8.066246, 16.784538], [-2.636683, 9.733011, 17.356532], [-4.393758, 5.841734, 17.901857], [-2.63691, 6.412199, 0.303075], [-0.880185, 8.076727, 0.8484], [-2.63726, 9.743492, 1.420394], [-0.880355, 5.831422, 1.913977], [-2.63727, 7.553777, 2.531337], [-0.880577, 9.186288, 3.081263], [-6.151165, 5.313697, 3.623094], [-0.880422, 7.000217, 4.008963], [-2.636435, 7.434305, 13.09108], [-0.879287, 9.23445, 13.08801], [-2.636367, 10.818494, 11.985196], [-0.879501, 6.948737, 11.59576], [-2.636293, 8.628003, 11.05985], [-4.393476, 4.69969, 10.51775], [-2.636699, 6.430099, 9.886192], [-0.87992, 8.073597, 9.393431], [-2.636948, 9.736141, 8.811501], [-4.393969, 5.823833, 8.31874], [-2.637192, 7.554242, 7.687182], [-0.880575, 9.181736, 7.145081], [-6.151167, 5.305195, 6.609172], [-0.8805, 6.991244, 6.219736], [-2.637581, 8.575288, 5.116922], [-4.394232, 4.819628, 5.113852], [0.877354, 5.253716, 14.195969], [-4.393303, 6.940236, 14.581838], [0.877509, 3.067644, 15.123669], [-4.393398, 10.255962, 15.673595], [0.877288, 6.422511, 16.290955], [-4.393408, 8.066246, 16.784538], [0.877117, 4.177205, 17.356532], [2.633842, 5.841734, 17.901857], [-6.15071, 6.412199, 0.303075], [-4.393985, 8.076727, 0.8484], [0.87654, 4.187686, 1.420394], [-4.394155, 5.831422, 1.913977], [0.87653, 1.997971, 2.531337], [-4.394377, 9.186288, 3.081263], [0.876435, 5.313697, 3.623094], [-4.394222, 7.000217, 4.008963], [-6.150235, 7.434305, 13.09108], [-4.393087, 9.23445, 13.08801], [0.877433, 5.262688, 11.985196], [-4.393301, 6.948737, 11.59576], [0.877507, 3.072197, 11.05985], [-4.393476, 10.255496, 10.51775], [-6.150499, 6.430099, 9.886192], [-4.39372, 8.073597, 9.393431], [0.876852, 4.180335, 8.811501], [2.633631, 5.823833, 8.31874], [0.876608, 1.998436, 7.687182], [-4.394375, 9.181736, 7.145081], [0.876433, 5.305195, 6.609172], [-4.3943, 6.991244, 6.219736], [0.876219, 3.019482, 5.116922], [2.633368, 4.819628, 5.113852], [-2.636446, 5.253716, 14.195969], [2.634297, 6.940236, 14.581838], [-2.636291, 3.067644, 15.123669], [-0.879598, 4.700156, 15.673595], [-2.636512, 6.422511, 16.290955], [-0.879608, 2.51044, 16.784538], [-2.636683, 4.177205, 17.356532], [-0.879958, 5.841734, 17.901857], [0.87689, 6.412199, 0.303075], [-0.880185, 2.520921, 0.8484], [-2.63726, 4.187686, 1.420394], [2.633445, 5.831422, 1.913977], [0.87653, 7.553777, 2.531337], [-0.880577, 3.630482, 3.081263], [-2.637365, 5.313697, 3.623094], [-0.880422, 1.444411, 4.008963], [0.877365, 7.434305, 13.09108], [-0.879287, 3.678644, 13.08801], [-2.636367, 5.262688, 11.985196], [2.634299, 6.948737, 11.59576], [-2.636293, 3.072197, 11.05985], [-0.879676, 4.69969, 10.51775], [0.877101, 6.430099, 9.886192], [-0.87992, 2.517791, 9.393431], [-2.636948, 4.180335, 8.811501], [-0.880169, 5.823833, 8.31874], [0.876608, 7.554242, 7.687182], [-0.880575, 3.62593, 7.145081], [-2.637367, 5.305195, 6.609172], [-0.8805, 1.435438, 6.219736], [-2.637581, 3.019482, 5.116922], [-0.880432, 4.819628, 5.113852]]}}, {"cell": "Σ5(310) tilt boundary with one B", "site": "interstitial, 9 neighbours at 2.07–2.33 Å and the next at 2.81", "energy_from_the_grain_eV": -2.155, "dft_version": "0.2.0", "k_mesh": [5, 4, 2], "energy_eV": -492775.99152338394, "stress_GPa": [[-0.1086, 0.0507, -0.0202], [0.0507, 0.6758, 0.0085], [-0.0202, 0.0085, -0.2051]], "total_site_moment_bohr_magnetons": 186.46, "start_made_by": "relaxation in the learned potential PET-OMat", "start_angstrom": {"symbols": ["Co", "Co", "Co", "Co", "Co", "Co", "Co", "Co", "Co", "Co", "Co", "Co", "Co", "Co", "Co", "Co", "Co", "Co", "Co", "Co", "Co", "Co", "Co", "Co", "Co", "Co", "Co", "Co", "Co", "Co", "Co", "Co", "Co", "Co", "Co", "Co", "Co", "Co", "Co", "Co", "Co", "Co", "Co", "Co", "Co", "Co", "Co", "Co", "Co", "Co", "Co", "Co", "Co", "Co", "Co", "Co", "Co", "Co", "Co", "Co", "Co", "Co", "Co", "Co", "Co", "Co", "Co", "Co", "Co", "Co", "Co", "Co", "Co", "Co", "Co", "Co", "Co", "Co", "Co", "Co", "Co", "Co", "Co", "Co", "Co", "Co", "Co", "Co", "Co", "Co", "Co", "Co", "Co", "Co", "Co", "Co", "B"], "cell": [[3.5138, 5.555806, 0.0], [-7.0276, 5.555806, 0.0], [0.0, 1.111161, 18.178242]], "positions": [[-2.637046, 10.792873, 14.218463], [-0.855885, 6.932254, 14.560269], [-2.627358, 8.61275, 15.133163], [-4.389711, 4.704635, 15.693069], [-6.128978, 6.420047, 16.319213], [-0.881631, 8.063601, 16.790159], [-2.628231, 9.73274, 17.373569], [-4.383341, 5.84338, 17.921112], [-2.634537, 6.412412, 0.312887], [-0.880715, 8.076683, 0.86042], [-2.634196, 9.748847, 1.428818], [-0.88287, 5.831923, 1.928141], [-2.636877, 7.559135, 2.536905], [-0.881655, 9.192937, 3.0883], [-6.15025, 5.322455, 3.628165], [-0.881704, 7.009376, 4.011856], [-2.635118, 7.443103, 13.095676], [-0.833359, 9.202468, 13.092712], [-2.631592, 10.802885, 11.972334], [-0.856724, 6.943223, 11.625091], [-2.625581, 8.618907, 11.059873], [-4.387681, 4.706322, 10.506232], [-2.634101, 6.430789, 9.897739], [-0.881642, 8.073037, 9.396964], [-2.628269, 9.740406, 8.805581], [-4.381787, 5.827979, 8.308477], [-2.634654, 7.556751, 7.691208], [-0.883131, 9.184624, 7.142339], [-6.148409, 5.315469, 6.608574], [-0.886271, 6.995175, 6.21854], [-2.635498, 8.582124, 5.11949], [-4.396597, 4.826852, 5.115603], [0.88484, 5.248124, 14.225203], [-4.41529, 6.938195, 14.558533], [0.884127, 3.063481, 15.13776], [-4.387067, 10.250787, 15.714106], [0.859341, 6.419806, 16.321628], [-4.385808, 8.063192, 16.792317], [0.877225, 4.17874, 17.376311], [2.6375, 5.846649, 17.914043], [-6.142072, 6.417437, 0.323632], [-4.389462, 8.08104, 0.85565], [0.879994, 4.192634, 1.430274], [-4.389642, 5.836908, 1.926331], [0.880845, 2.006305, 2.54175], [-4.390417, 9.193957, 3.086456], [0.881031, 5.321139, 3.627972], [-4.391094, 7.008824, 4.013117], [-6.243577, 7.408323, 13.095228], [-4.441408, 9.196095, 13.090431], [0.880573, 5.258114, 11.965225], [-4.414648, 6.950564, 11.62596], [0.882875, 3.069516, 11.054406], [-4.38669, 10.250574, 10.492445], [-6.128683, 6.431413, 9.868139], [-4.385721, 8.0738, 9.396168], [0.878896, 4.185333, 8.801524], [2.638244, 5.83224, 8.31839], [0.886685, 2.007655, 7.673687], [-4.386269, 9.189503, 7.147776], [0.879307, 5.312047, 6.608051], [-4.383549, 6.999779, 6.218147], [0.878711, 3.026621, 5.119135], [2.636116, 4.825163, 5.11695], [-2.639567, 5.255428, 14.203824], [2.635609, 6.97789, 14.743849], [-2.645594, 3.06755, 15.134235], [-0.885112, 4.695796, 15.690237], [-2.634194, 6.422037, 16.290765], [-0.880256, 2.532295, 16.8497], [-2.641362, 4.177897, 17.374952], [-0.889668, 5.839789, 17.920178], [0.870965, 6.41601, 0.326259], [-0.880025, 2.529946, 0.876411], [-2.638473, 4.189771, 1.435399], [2.636387, 5.837941, 1.922382], [0.876181, 7.56006, 2.544793], [-0.878111, 3.635914, 3.093108], [-2.639108, 5.320177, 3.632192], [-0.877162, 1.450286, 4.01349], [0.972788, 7.416172, 13.095257], [-0.86124, 3.737169, 13.093081], [-2.639345, 5.265124, 11.989162], [2.635885, 6.988815, 11.442987], [-2.644827, 3.073376, 11.058099], [-0.886745, 4.697639, 10.50985], [0.859203, 6.430311, 9.864727], [-0.880001, 2.544342, 9.335957], [-2.641549, 4.182156, 8.801616], [-0.891243, 5.82148, 8.30944], [0.871032, 7.561372, 7.670787], [-0.878823, 3.6336, 7.123364], [-2.638469, 5.306877, 6.601766], [-0.877162, 1.439699, 6.22105], [-2.635948, 3.025339, 5.11805], [-0.876645, 4.83356, 5.109604], [2.633167, 5.741954, 13.092945]]}, "relaxed_by_dft_angstrom": {"symbols": ["Co", "Co", "Co", "Co", "Co", "Co", "Co", "Co", "Co", "Co", "Co", "Co", "Co", "Co", "Co", "Co", "Co", "Co", "Co", "Co", "Co", "Co", "Co", "Co", "Co", "Co", "Co", "Co", "Co", "Co", "Co", "Co", "Co", "Co", "Co", "Co", "Co", "Co", "Co", "Co", "Co", "Co", "Co", "Co", "Co", "Co", "Co", "Co", "Co", "Co", "Co", "Co", "Co", "Co", "Co", "Co", "Co", "Co", "Co", "Co", "Co", "Co", "Co", "Co", "Co", "Co", "Co", "Co", "Co", "Co", "Co", "Co", "Co", "Co", "Co", "Co", "Co", "Co", "Co", "Co", "Co", "Co", "Co", "Co", "Co", "Co", "Co", "Co", "Co", "Co", "Co", "Co", "Co", "Co", "Co", "Co", "B"], "cell": [[3.5138, 5.555806, 0.0], [-7.0276, 5.555806, 0.0], [0.0, 1.111161, 18.178242]], "positions": [[-2.657944, 10.783467, 14.224966], [-0.850333, 6.940615, 14.56314], [-2.633817, 8.60941, 15.117886], [-4.395713, 4.702441, 15.676593], [-6.129746, 6.420575, 16.308739], [-0.879266, 8.064133, 16.789887], [-2.626202, 9.730121, 17.369194], [-4.385657, 5.841078, 17.915974], [-2.633508, 6.4123, 0.310518], [-0.880462, 8.077365, 0.859846], [-2.634117, 9.747725, 1.4257], [-0.882468, 5.832188, 1.925583], [-2.637469, 7.557929, 2.538524], [-0.881401, 9.191154, 3.08938], [-6.148674, 5.319173, 3.624984], [-0.88349, 7.007789, 4.012163], [-2.630474, 7.437734, 13.096866], [-0.8285, 9.208754, 13.095119], [-2.652512, 10.790846, 11.96392], [-0.85137, 6.948266, 11.625599], [-2.63427, 8.612722, 11.076082], [-4.393663, 4.701427, 10.521257], [-2.63569, 6.42884, 9.900928], [-0.880454, 8.070805, 9.397581], [-2.626943, 9.737011, 8.810067], [-4.383429, 5.823996, 8.313641], [-2.634136, 7.555974, 7.694575], [-0.887158, 9.184513, 7.143405], [-6.14861, 5.316068, 6.613183], [-0.889409, 6.997898, 6.220747], [-2.636923, 8.583281, 5.117008], [-4.396914, 4.828856, 5.117011], [0.906008, 5.249934, 14.230256], [-4.416456, 6.940246, 14.561915], [0.889951, 3.067713, 15.114767], [-4.387914, 10.233218, 15.708689], [0.862434, 6.422549, 16.315908], [-4.387683, 8.060171, 16.79758], [0.877099, 4.178057, 17.374317], [2.638294, 5.849569, 17.911083], [-6.143227, 6.417001, 0.320566], [-4.389302, 8.083204, 0.852891], [0.87935, 4.192714, 1.426977], [-4.389803, 5.836667, 1.921562], [0.881454, 2.005687, 2.540207], [-4.390829, 9.192756, 3.086774], [0.881804, 5.318162, 3.627342], [-4.392479, 7.006825, 4.013985], [-6.258601, 7.39738, 13.094733], [-4.448304, 9.144476, 13.091723], [0.899472, 5.256656, 11.958292], [-4.415122, 6.948418, 11.62638], [0.889447, 3.071101, 11.078507], [-4.388519, 10.232325, 10.496826], [-6.128723, 6.431249, 9.876736], [-4.387814, 8.069753, 9.389156], [0.878615, 4.183057, 8.802695], [2.638554, 5.833729, 8.321364], [0.885874, 2.007625, 7.674781], [-4.385994, 9.19229, 7.149848], [0.878755, 5.309837, 6.612757], [-4.381109, 7.000556, 6.22227], [0.880413, 3.025814, 5.120944], [2.637889, 4.827265, 5.117617], [-2.637554, 5.260199, 14.205606], [2.63393, 7.003632, 14.759494], [-2.644736, 3.076822, 15.127291], [-0.875109, 4.702992, 15.678446], [-2.635144, 6.422668, 16.289438], [-0.880502, 2.541816, 16.85062], [-2.641541, 4.181387, 17.3696], [-0.88743, 5.840404, 17.915536], [0.871011, 6.419123, 0.32212], [-0.879237, 2.530771, 0.877262], [-2.638165, 4.187626, 1.432004], [2.636295, 5.836979, 1.9201], [0.877054, 7.557644, 2.547015], [-0.87813, 3.635586, 3.095426], [-2.640273, 5.316701, 3.629852], [-0.874425, 1.448414, 4.014465], [0.984517, 7.419127, 13.094811], [-0.868441, 3.742801, 13.09561], [-2.636582, 5.266248, 11.987834], [2.633069, 7.013222, 11.427388], [-2.644855, 3.080957, 11.0661], [-0.877338, 4.700955, 10.518888], [0.860558, 6.432313, 9.869003], [-0.880588, 2.550349, 9.332852], [-2.64388, 4.182198, 8.80758], [-0.890904, 5.819482, 8.31277], [0.868597, 7.564231, 7.67392], [-0.877798, 3.635452, 7.12238], [-2.637651, 5.299845, 6.60826], [-0.880343, 1.442998, 6.223465], [-2.63758, 3.024189, 5.115052], [-0.877523, 4.837372, 5.108728], [2.637986, 5.772934, 13.08877]]}}, {"cell": "clean Σ5(100) twist boundary", "dft_version": "0.2.0", "k_mesh": [4, 4, 2], "energy_eV": -513145.8008726877, "stress_GPa": [[2.1205, -0.0032, 0.052], [-0.0032, 2.1253, -0.1039], [0.052, -0.1039, 0.7762]], "total_site_moment_bohr_magnetons": 195.7, "start_made_by": "relaxation in the learned potential PET-OMat", "start_angstrom": {"symbols": ["Co", "Co", "Co", "Co", "Co", "Co", "Co", "Co", "Co", "Co", "Co", "Co", "Co", "Co", "Co", "Co", "Co", "Co", "Co", "Co", "Co", "Co", "Co", "Co", "Co", "Co", "Co", "Co", "Co", "Co", "Co", "Co", "Co", "Co", "Co", "Co", "Co", "Co", "Co", "Co", "Co", "Co", "Co", "Co", "Co", "Co", "Co", "Co", "Co", "Co", "Co", "Co", "Co", "Co", "Co", "Co", "Co", "Co", "Co", "Co", "Co", "Co", "Co", "Co", "Co", "Co", "Co", "Co", "Co", "Co", "Co", "Co", "Co", "Co", "Co", "Co", "Co", "Co", "Co", "Co", "Co", "Co", "Co", "Co", "Co", "Co", "Co", "Co", "Co", "Co", "Co", "Co", "Co", "Co", "Co", "Co", "Co", "Co", "Co", "Co"], "cell": [[7.453895, -2.484632, 0.0], [2.484632, 7.453895, 0.0], [0.041411, -0.082821, 18.012229]], "positions": [[7.555285, 2.411191, 14.566749], [2.457577, 2.412761, 14.564645], [2.53662, 4.83325, 14.547994], [4.999454, 2.428413, 14.39701], [7.508661, -0.006897, 14.579157], [8.761604, 3.664341, 16.238944], [3.777966, 3.635213, 16.248772], [6.243269, 1.19243, 16.242713], [1.264661, 1.160509, 16.253542], [1.291151, 3.660859, 16.351185], [2.486001, 7.464932, 0.010518], [7.440442, 0.000803, 0.009139], [7.444361, 2.511895, 0.010707], [2.500426, 2.479785, 0.010321], [2.503322, 4.995065, 0.011922], [1.223394, 1.243916, 1.786878], [1.245772, 3.738006, 1.681547], [8.720062, 3.747938, 1.788441], [3.739682, 3.717143, 1.787354], [6.204811, 1.275381, 1.787699], [2.422438, 2.496818, 3.469056], [2.486878, 4.914631, 3.468794], [2.488417, 7.46432, 3.637353], [7.458682, 0.075435, 3.467399], [7.521989, 2.493816, 3.467871], [2.769241, 5.7717, 12.472725], [7.165768, -0.792041, 12.474829], [6.664953, 2.788164, 12.49148], [8.703415, 1.23207, 12.642464], [3.291428, 2.215989, 12.460317], [6.980185, 1.015601, 10.80053], [1.482067, 2.015431, 10.790702], [8.460918, 2.968712, 10.796761], [2.963584, 3.974241, 10.785932], [7.464391, -2.47404, 10.688289], [8.698516, 1.25148, 9.016727], [3.215246, 2.239615, 9.018106], [2.741839, 5.705359, 9.016538], [7.203685, -0.715155, 9.016925], [6.733015, 2.747258, 9.015323], [2.964139, 3.974005, 7.240367], [4.972838, 2.495453, 7.345698], [6.980726, 1.01503, 7.238804], [1.48323, 2.018467, 7.239891], [8.462793, 2.970995, 7.239546], [7.170519, -0.787765, 5.558189], [6.658802, 2.782363, 5.558451], [8.699477, 1.253781, 5.389892], [3.285895, 2.209428, 5.559846], [2.773953, 5.778308, 5.559375], [2.586021, -0.073441, 14.566749], [7.426841, 4.897393, 14.564645], [5.021252, -0.136013, 14.547994], [2.514822, 7.397676, 14.39701], [5.024029, 4.962367, 14.579157], [3.792341, 1.17971, 16.238944], [6.262598, -1.33405, 16.248772], [3.758637, 6.161694, 16.242713], [6.233924, 3.645141, 16.253542], [6.260415, 6.145491, 16.351185], [4.970633, 2.495669, 0.010518], [4.95581, 4.970066, 0.009139], [2.475097, 0.027263, 0.010707], [7.469689, 4.964416, 0.010321], [4.987954, 0.025801, 0.011922], [6.192657, 3.728548, 1.786878], [6.215035, 6.222638, 1.681547], [3.750799, 1.263307, 1.788441], [6.224313, -1.25212, 1.787354], [3.720179, 6.244645, 1.787699], [7.391701, 4.98145, 3.469056], [4.97151, -0.054632, 3.468794], [4.973049, 2.495057, 3.637353], [4.97405, 5.044698, 3.467399], [2.552725, 0.009185, 3.467871], [5.253872, 0.802436, 12.472725], [4.681136, 4.177223, 12.474829], [1.69569, 0.303532, 12.49148], [3.734152, -1.252562, 12.642464], [8.260691, 4.700621, 12.460317], [4.495553, 5.984865, 10.80053], [6.451331, 4.500063, 10.790702], [3.491655, 0.48408, 10.796761], [5.448216, -0.995022, 10.785932], [4.979759, 2.495223, 10.688289], [3.729253, -1.233151, 9.016727], [8.184509, 4.724247, 9.018106], [5.226471, 0.736095, 9.016538], [4.719053, 4.254109, 9.016925], [1.763752, 0.262626, 9.015323], [5.448771, -0.995259, 7.240367], [7.45747, -2.473811, 7.345698], [4.496095, 5.984294, 7.238804], [6.452494, 4.503098, 7.239891], [3.49353, 0.486364, 7.239546], [4.685887, 4.181498, 5.558189], [1.689539, 0.297731, 5.558451], [3.730213, -1.230851, 5.389892], [8.255159, 4.69406, 5.559846], [5.258585, 0.809045, 5.559375]]}, "relaxed_by_dft_angstrom": {"symbols": ["Co", "Co", "Co", "Co", "Co", "Co", "Co", "Co", "Co", "Co", "Co", "Co", "Co", "Co", "Co", "Co", "Co", "Co", "Co", "Co", "Co", "Co", "Co", "Co", "Co", "Co", "Co", "Co", "Co", "Co", "Co", "Co", "Co", "Co", "Co", "Co", "Co", "Co", "Co", "Co", "Co", "Co", "Co", "Co", "Co", "Co", "Co", "Co", "Co", "Co", "Co", "Co", "Co", "Co", "Co", "Co", "Co", "Co", "Co", "Co", "Co", "Co", "Co", "Co", "Co", "Co", "Co", "Co", "Co", "Co", "Co", "Co", "Co", "Co", "Co", "Co", "Co", "Co", "Co", "Co", "Co", "Co", "Co", "Co", "Co", "Co", "Co", "Co", "Co", "Co", "Co", "Co", "Co", "Co", "Co", "Co", "Co", "Co", "Co", "Co"], "cell": [[7.453895, -2.484632, 0.0], [2.484632, 7.453895, 0.0], [0.041411, -0.082821, 18.012229]], "positions": [[7.574829, 2.418711, 14.557733], [2.432145, 2.408647, 14.555177], [2.541164, 4.8124, 14.54188], [4.997622, 2.438359, 14.390403], [7.501468, 0.018266, 14.568661], [8.760157, 3.667073, 16.238679], [3.775393, 3.638, 16.252567], [6.242209, 1.196888, 16.241998], [1.262055, 1.164891, 16.256473], [1.288668, 3.663792, 16.35432], [2.48478, 7.466717, 0.010639], [7.432556, 0.006865, 0.010212], [7.447611, 2.520779, 0.010316], [2.496038, 2.474037, 0.010935], [2.510206, 4.99364, 0.011153], [1.222444, 1.245851, 1.785334], [1.245297, 3.739597, 1.678866], [8.720533, 3.748169, 1.787261], [3.738557, 3.717602, 1.785328], [6.205424, 1.27712, 1.787202], [2.399749, 2.491655, 3.476951], [2.492056, 4.89271, 3.477289], [2.486952, 7.46588, 3.64385], [7.45224, 0.099365, 3.477366], [7.544876, 2.500732, 3.477572], [2.786984, 5.782823, 12.481741], [7.147217, -0.809918, 12.484297], [6.650999, 2.804309, 12.497594], [8.710272, 1.224636, 12.649071], [3.307243, 2.195138, 12.470813], [6.981502, 1.012804, 10.800795], [1.482753, 2.0117, 10.786907], [8.463848, 2.965188, 10.797476], [2.965526, 3.969527, 10.783001], [7.465246, -2.477787, 10.685154], [8.699212, 1.249433, 9.016606], [3.215365, 2.22967, 9.017033], [2.750897, 5.702629, 9.016929], [7.196454, -0.715217, 9.016311], [6.736006, 2.75362, 9.016092], [2.965117, 3.972084, 7.241911], [4.973826, 2.494118, 7.348379], [6.981194, 1.015268, 7.239984], [1.482923, 2.017292, 7.241917], [8.464552, 2.970443, 7.240043], [7.152775, -0.802818, 5.550295], [6.644372, 2.799658, 5.549956], [8.699845, 1.251672, 5.383395], [3.301175, 2.189917, 5.549879], [2.793218, 5.792469, 5.549673], [2.605566, -0.06592, 14.557733], [7.401409, 4.893279, 14.555177], [5.025795, -0.156864, 14.54188], [2.51299, 7.407622, 14.390403], [5.016837, 4.987529, 14.568661], [3.790894, 1.182442, 16.238679], [6.260024, -1.331263, 16.252567], [3.757577, 6.166151, 16.241998], [6.231318, 3.649522, 16.256473], [6.257931, 6.148423, 16.35432], [4.969412, 2.497453, 0.010639], [4.947925, 4.976129, 0.010212], [2.478348, 0.036147, 0.010316], [7.465301, 4.958669, 0.010935], [4.994838, 0.024376, 0.011153], [6.191707, 3.730483, 1.785334], [6.21456, 6.224229, 1.678866], [3.751269, 1.263538, 1.787261], [6.223189, -1.251661, 1.785328], [3.720792, 6.246383, 1.787202], [7.369012, 4.976286, 3.476951], [4.976688, -0.076554, 3.477289], [4.971583, 2.496616, 3.64385], [4.967609, 5.068629, 3.477366], [2.575613, 0.016101, 3.477572], [5.271616, 0.813559, 12.481741], [4.662586, 4.159346, 12.484297], [1.681735, 0.319677, 12.497594], [3.741009, -1.259995, 12.649071], [8.276506, 4.679769, 12.470813], [4.49687, 5.982068, 10.800795], [6.452016, 4.496331, 10.786907], [3.494584, 0.480557, 10.797476], [5.450158, -0.999736, 10.783001], [4.980614, 2.491477, 10.685154], [3.729948, -1.235199, 9.016606], [8.184628, 4.714302, 9.017033], [5.235528, 0.733366, 9.016929], [4.711823, 4.254047, 9.016311], [1.766742, 0.268989, 9.016092], [5.449749, -0.99718, 7.241911], [7.458458, -2.475146, 7.348379], [4.496562, 5.984532, 7.239984], [6.452186, 4.501924, 7.241917], [3.495288, 0.485811, 7.240043], [4.668143, 4.166445, 5.550295], [1.675108, 0.315026, 5.549956], [3.730581, -1.232959, 5.383395], [8.270438, 4.674549, 5.549879], [5.27785, 0.823206, 5.549673]]}}, {"cell": "Σ5(100) twist boundary with one B", "site": "interstitial, 10 neighbours at 2.00–2.70 Å and the next at 3.63", "energy_from_the_grain_eV": -1.899, "dft_version": "0.2.0", "k_mesh": [4, 4, 2], "energy_eV": -513302.9321516411, "stress_GPa": [[1.5627, 0.0312, -0.7158], [0.0312, 1.7008, 0.1896], [-0.7158, 0.1896, 0.081]], "total_site_moment_bohr_magnetons": 194.38, "start_made_by": "relaxation in the learned potential PET-OMat", "start_angstrom": {"symbols": ["Co", "Co", "Co", "Co", "Co", "Co", "Co", "Co", "Co", "Co", "Co", "Co", "Co", "Co", "Co", "Co", "Co", "Co", "Co", "Co", "Co", "Co", "Co", "Co", "Co", "Co", "Co", "Co", "Co", "Co", "Co", "Co", "Co", "Co", "Co", "Co", "Co", "Co", "Co", "Co", "Co", "Co", "Co", "Co", "Co", "Co", "Co", "Co", "Co", "Co", "Co", "Co", "Co", "Co", "Co", "Co", "Co", "Co", "Co", "Co", "Co", "Co", "Co", "Co", "Co", "Co", "Co", "Co", "Co", "Co", "Co", "Co", "Co", "Co", "Co", "Co", "Co", "Co", "Co", "Co", "Co", "Co", "Co", "Co", "Co", "Co", "Co", "Co", "Co", "Co", "Co", "Co", "Co", "Co", "Co", "Co", "Co", "Co", "Co", "Co", "B"], "cell": [[7.453895, -2.484632, 0.0], [2.484632, 7.453895, 0.0], [0.041411, -0.082821, 18.012229]], "positions": [[7.769211, 2.453281, 14.561855], [2.600701, 2.371895, 14.601236], [2.728638, 4.756037, 14.508438], [5.094193, 2.40634, 14.408289], [7.729108, -0.129867, 14.63191], [8.917998, 3.630088, 16.274868], [3.930748, 3.601481, 16.285845], [6.406541, 1.156878, 16.200023], [1.430865, 1.093703, 16.308269], [1.445701, 3.64275, 16.344077], [2.633043, 7.421516, 0.029508], [7.583048, -0.019422, 0.011826], [7.591303, 2.47826, 0.013255], [2.640134, 2.436328, 0.020883], [2.658239, 4.958968, 0.025513], [1.363669, 1.202728, 1.778588], [1.383929, 3.720845, 1.691816], [8.854305, 3.704525, 1.792998], [3.879603, 3.683132, 1.766591], [6.346224, 1.238358, 1.815326], [2.529589, 2.470062, 3.447192], [2.650043, 4.849927, 3.508901], [2.563557, 7.430622, 3.634602], [7.60759, 0.03942, 3.46016], [7.66658, 2.484519, 3.511568], [2.623314, 5.819282, 12.467931], [6.987769, -0.760268, 12.513248], [6.523146, 2.923331, 12.510675], [8.620669, 1.254096, 12.63153], [3.159461, 2.267717, 12.434573], [6.826482, 1.066938, 10.846952], [1.333939, 2.055491, 10.787993], [8.322552, 3.008536, 10.781502], [2.823676, 4.023437, 10.749707], [7.343312, -2.415894, 10.701453], [8.55164, 1.288814, 9.017785], [3.079984, 2.276451, 9.009328], [2.617641, 5.757385, 9.009124], [7.060617, -0.662168, 9.018646], [6.598693, 2.793442, 9.0166], [2.836393, 4.018191, 7.262686], [4.854125, 2.551737, 7.338551], [6.848399, 1.055881, 7.215015], [1.348087, 2.055496, 7.236329], [8.328912, 3.005296, 7.25083], [6.999829, -0.751428, 5.514255], [6.541304, 2.845233, 5.5208], [8.62109, 1.260297, 5.392177], [3.188169, 2.237252, 5.580108], [2.636144, 5.826344, 5.568026], [2.732886, -0.082351, 14.529632], [7.538592, 4.866441, 14.593973], [5.195841, -0.205957, 14.508684], [2.588419, 7.345926, 14.410266], [5.183109, 4.919355, 14.575922], [3.946863, 1.13224, 16.24286], [6.404411, -1.365939, 16.284417], [3.910291, 6.114442, 16.228416], [6.379108, 3.607758, 16.278025], [6.402472, 6.131004, 16.340667], [5.119684, 2.447978, 0.013977], [5.096417, 4.946603, 0.021281], [2.630268, -0.012379, 0.026704], [7.599692, 4.925341, 0.021666], [5.144534, -0.007475, 0.013206], [6.331383, 3.684745, 1.778482], [6.356561, 6.206108, 1.697137], [3.889847, 1.219912, 1.79366], [6.362479, -1.281787, 1.763864], [3.861103, 6.207255, 1.818984], [7.498814, 4.955045, 3.44689], [5.138095, -0.11807, 3.51121], [5.049196, 2.459494, 3.636801], [5.122388, 5.007142, 3.462416], [2.698982, 0.000169, 3.512527], [4.985714, 0.814754, 12.407034], [4.490816, 4.224664, 12.512146], [1.579489, 0.37645, 12.532795], [3.65282, -1.274732, 12.633545], [8.156316, 4.727449, 12.441514], [4.351971, 6.022952, 10.813443], [6.311313, 4.541537, 10.761567], [3.313115, 0.517626, 10.742787], [5.314558, -0.957126, 10.751364], [4.845578, 2.559819, 10.698357], [3.588073, -1.195503, 9.001823], [8.05958, 4.755322, 9.009256], [5.10183, 0.791472, 9.019332], [4.57791, 4.304064, 9.005925], [1.617783, 0.311016, 9.000669], [5.324333, -0.950209, 7.265734], [7.335534, -2.414808, 7.332663], [4.365403, 6.025117, 7.210956], [6.322041, 4.535508, 7.236629], [3.359938, 0.524488, 7.25146], [4.518672, 4.215139, 5.516998], [1.571245, 0.363819, 5.520218], [3.654654, -1.223416, 5.394412], [8.157372, 4.720197, 5.579147], [5.119909, 0.858425, 5.570343], [6.617134, 1.100052, 13.514329]]}, "relaxed_by_dft_angstrom": {"symbols": ["Co", "Co", "Co", "Co", "Co", "Co", "Co", "Co", "Co", "Co", "Co", "Co", "Co", "Co", "Co", "Co", "Co", "Co", "Co", "Co", "Co", "Co", "Co", "Co", "Co", "Co", "Co", "Co", "Co", "Co", "Co", "Co", "Co", "Co", "Co", "Co", "Co", "Co", "Co", "Co", "Co", "Co", "Co", "Co", "Co", "Co", "Co", "Co", "Co", "Co", "Co", "Co", "Co", "Co", "Co", "Co", "Co", "Co", "Co", "Co", "Co", "Co", "Co", "Co", "Co", "Co", "Co", "Co", "Co", "Co", "Co", "Co", "Co", "Co", "Co", "Co", "Co", "Co", "Co", "Co", "Co", "Co", "Co", "Co", "Co", "Co", "Co", "Co", "Co", "Co", "Co", "Co", "Co", "Co", "Co", "Co", "Co", "Co", "Co", "Co", "B"], "cell": [[7.453895, -2.484632, 0.0], [2.484632, 7.453895, 0.0], [0.041411, -0.082821, 18.012229]], "positions": [[7.736232, 2.439119, 14.583859], [2.60966, 2.37864, 14.598905], [2.720045, 4.771262, 14.509732], [5.076608, 2.409894, 14.417857], [7.730873, -0.135939, 14.651134], [8.909697, 3.633207, 16.274853], [3.923543, 3.604809, 16.286522], [6.397046, 1.154726, 16.212986], [1.427045, 1.099639, 16.307523], [1.441169, 3.646462, 16.346048], [2.620991, 7.422845, 0.028958], [7.582805, -0.016543, 0.015259], [7.582388, 2.480147, 0.017919], [2.637615, 2.442983, 0.020665], [2.650555, 4.966379, 0.02645], [1.355032, 1.209642, 1.778472], [1.375223, 3.722709, 1.687043], [8.846363, 3.708417, 1.794042], [3.869366, 3.688723, 1.76219], [6.335932, 1.242949, 1.819306], [2.526794, 2.475876, 3.450827], [2.642966, 4.854809, 3.506924], [2.544138, 7.448024, 3.637213], [7.605358, 0.038672, 3.455728], [7.64316, 2.486528, 3.502351], [2.615699, 5.814271, 12.461741], [6.990982, -0.752353, 12.503184], [6.538227, 2.885015, 12.483598], [8.637119, 1.248678, 12.622864], [3.159021, 2.272266, 12.431989], [6.83626, 1.059786, 10.829663], [1.339812, 2.057138, 10.795757], [8.327162, 3.004387, 10.785246], [2.831694, 4.019915, 10.748346], [7.346716, -2.417426, 10.696833], [8.56413, 1.282442, 9.013074], [3.085004, 2.277684, 9.008462], [2.624327, 5.75909, 9.009877], [7.070432, -0.665568, 9.013886], [6.606024, 2.789253, 9.009397], [2.847384, 4.013542, 7.266948], [4.860723, 2.546068, 7.342698], [6.859353, 1.05133, 7.210761], [1.357916, 2.049515, 7.234839], [8.339794, 3.003771, 7.255871], [7.007487, -0.752558, 5.515638], [6.559607, 2.828328, 5.532568], [8.647978, 1.263547, 5.390513], [3.190877, 2.234214, 5.57747], [2.635736, 5.82164, 5.571757], [2.711474, -0.082547, 14.541725], [7.545542, 4.870416, 14.590003], [5.192047, -0.197385, 14.519255], [2.587988, 7.340841, 14.410833], [5.184965, 4.91658, 14.581184], [3.942966, 1.13861, 16.239708], [6.399398, -1.366728, 16.279713], [3.900933, 6.115122, 16.228037], [6.371474, 3.607084, 16.269734], [6.397862, 6.131085, 16.346084], [5.108503, 2.451525, 0.016433], [5.093619, 4.952972, 0.020235], [2.61875, -0.012975, 0.024965], [7.595381, 4.930434, 0.02111], [5.136348, -0.003094, 0.016519], [6.323137, 3.691806, 1.776], [6.347061, 6.208206, 1.694797], [3.880526, 1.223684, 1.793264], [6.351658, -1.279526, 1.758675], [3.851413, 6.212748, 1.82307], [7.495434, 4.960234, 3.45055], [5.13331, -0.113543, 3.510061], [5.030189, 2.476116, 3.639073], [5.120298, 5.006289, 3.459075], [2.678694, 0.003779, 3.504729], [4.988938, 0.814659, 12.386492], [4.502063, 4.228613, 12.513419], [1.595002, 0.359546, 12.527971], [3.650294, -1.259469, 12.631351], [8.153313, 4.731974, 12.445816], [4.359502, 6.01768, 10.816964], [6.31889, 4.541948, 10.768602], [3.320046, 0.51919, 10.739972], [5.31916, -0.959152, 10.754236], [4.85341, 2.560819, 10.693823], [3.598298, -1.203824, 9.001008], [8.064869, 4.755374, 9.01014], [5.103736, 0.791873, 9.013935], [4.588594, 4.30463, 9.005263], [1.625609, 0.302247, 9.001682], [5.33382, -0.957004, 7.270416], [7.342848, -2.421446, 7.334197], [4.374903, 6.021459, 7.206639], [6.330193, 4.532047, 7.23392], [3.37083, 0.521375, 7.253951], [4.526928, 4.21248, 5.518388], [1.588108, 0.348041, 5.530307], [3.681279, -1.220491, 5.392306], [8.160336, 4.717776, 5.57642], [5.120679, 0.85418, 5.575455], [6.613762, 1.096127, 13.522224]]}}, {"cell": "Σ5(100) twist boundary with one B", "site": "interstitial, 10 neighbours at 2.00–2.70 Å and the next at 3.64", "energy_from_the_grain_eV": -1.882, "dft_version": "0.2.0", "k_mesh": [4, 4, 2], "energy_eV": -513302.91496015975, "stress_GPa": [[1.7356, 0.1526, -0.5251], [0.1526, 1.6594, 0.2622], [-0.5251, 0.2622, 0.0768]], "total_site_moment_bohr_magnetons": 194.37, "start_made_by": "relaxation in the learned potential PET-OMat", "start_angstrom": {"symbols": ["Co", "Co", "Co", "Co", "Co", "Co", "Co", "Co", "Co", "Co", "Co", "Co", "Co", "Co", "Co", "Co", "Co", "Co", "Co", "Co", "Co", "Co", "Co", "Co", "Co", "Co", "Co", "Co", "Co", "Co", "Co", "Co", "Co", "Co", "Co", "Co", "Co", "Co", "Co", "Co", "Co", "Co", "Co", "Co", "Co", "Co", "Co", "Co", "Co", "Co", "Co", "Co", "Co", "Co", "Co", "Co", "Co", "Co", "Co", "Co", "Co", "Co", "Co", "Co", "Co", "Co", "Co", "Co", "Co", "Co", "Co", "Co", "Co", "Co", "Co", "Co", "Co", "Co", "Co", "Co", "Co", "Co", "Co", "Co", "Co", "Co", "Co", "Co", "Co", "Co", "Co", "Co", "Co", "Co", "Co", "Co", "Co", "Co", "Co", "Co", "B"], "cell": [[7.453895, -2.484632, 0.0], [2.484632, 7.453895, 0.0], [0.041411, -0.082821, 18.012229]], "positions": [[7.805464, 2.548705, 14.499873], [2.667779, 2.510441, 14.617764], [2.764517, 4.86016, 14.557502], [5.139177, 2.460895, 14.427413], [7.779194, -0.074134, 14.6326], [8.946736, 3.710513, 16.285968], [3.986032, 3.694614, 16.312699], [6.463565, 1.240856, 16.198289], [1.492159, 1.182276, 16.301005], [1.477847, 3.738224, 16.344682], [2.68812, 7.509275, 0.035202], [7.637345, 0.070539, 0.019252], [7.634588, 2.568876, 0.020085], [2.680985, 2.531797, 0.028869], [2.703575, 5.049734, 0.031175], [1.421184, 1.292955, 1.806662], [1.420784, 3.816874, 1.709553], [8.897107, 3.793823, 1.785116], [3.937557, 3.772686, 1.754352], [6.405252, 1.330483, 1.827523], [2.602286, 2.591132, 3.443846], [2.701813, 4.944317, 3.483568], [2.61023, 7.483544, 3.629624], [7.649642, 0.111789, 3.476195], [7.728204, 2.602336, 3.569009], [2.545366, 5.741405, 12.472555], [6.925951, -0.833804, 12.566233], [6.463956, 2.837401, 12.459236], [8.589927, 1.194057, 12.627193], [3.082341, 2.1325, 12.451017], [6.776059, 0.974451, 10.848371], [1.272182, 1.961468, 10.807353], [8.267753, 2.921131, 10.75742], [2.771762, 3.932669, 10.767356], [7.267565, -2.497275, 10.714988], [8.496176, 1.193662, 9.024115], [3.014462, 2.188309, 9.017269], [2.560654, 5.671202, 9.015745], [7.00132, -0.751738, 9.024898], [6.527062, 2.706717, 9.024233], [2.781574, 3.929654, 7.263919], [4.77804, 2.469852, 7.33455], [6.786731, 0.958946, 7.223454], [1.282046, 1.963865, 7.229053], [8.266745, 2.91522, 7.287878], [6.924574, -0.829767, 5.476514], [6.48718, 2.732342, 5.558498], [8.583605, 1.201548, 5.4115], [3.108461, 2.121653, 5.577128], [2.554298, 5.748683, 5.582821], [2.788134, 0.048906, 14.485598], [7.601119, 4.982463, 14.613459], [5.22156, -0.124744, 14.563298], [2.626751, 7.395656, 14.421941], [5.214728, 5.002479, 14.575835], [3.988293, 1.22684, 16.266539], [6.460448, -1.284019, 16.310362], [3.961365, 6.211213, 16.232581], [6.432326, 3.692742, 16.258724], [6.430362, 6.224082, 16.345943], [5.178178, 2.537348, 0.020318], [5.14976, 5.037656, 0.029807], [2.67581, 0.08083, 0.036633], [7.639177, 5.015278, 0.027966], [5.192815, 0.080948, 0.019254], [6.389262, 3.774932, 1.807939], [6.394538, 6.3014, 1.714477], [3.934455, 1.310238, 1.784543], [6.419894, -1.194074, 1.751118], [3.919928, 6.300336, 1.830193], [7.571409, 5.075523, 3.445605], [5.190023, -0.024083, 3.485138], [5.095719, 2.512517, 3.631923], [5.16403, 5.080727, 3.478319], [2.761406, 0.11924, 3.568753], [4.953849, 0.750048, 12.427808], [4.41315, 4.136793, 12.570289], [1.521753, 0.249353, 12.498607], [3.614284, -1.326169, 12.629097], [8.086106, 4.617438, 12.456242], [4.289382, 5.92498, 10.820031], [6.2442, 4.46932, 10.770257], [3.271671, 0.422698, 10.735255], [5.269155, -1.037252, 10.771847], [4.770077, 2.476134, 10.714298], [3.530753, -1.286264, 9.00773], [7.993939, 4.673707, 9.015649], [5.046515, 0.706615, 9.025843], [4.515161, 4.213408, 9.011771], [1.549397, 0.221007, 9.011667], [5.270421, -1.036337, 7.266534], [7.261079, -2.496679, 7.32998], [4.302721, 5.927308, 7.218849], [6.254523, 4.446151, 7.230368], [3.298495, 0.43443, 7.286134], [4.442029, 4.137412, 5.478795], [1.516974, 0.248477, 5.557145], [3.616723, -1.281854, 5.41355], [8.077505, 4.60595, 5.578482], [5.040674, 0.781233, 5.583905], [6.614183, 1.100168, 13.533044]]}, "relaxed_by_dft_angstrom": {"symbols": ["Co", "Co", "Co", "Co", "Co", "Co", "Co", "Co", "Co", "Co", "Co", "Co", "Co", "Co", "Co", "Co", "Co", "Co", "Co", "Co", "Co", "Co", "Co", "Co", "Co", "Co", "Co", "Co", "Co", "Co", "Co", "Co", "Co", "Co", "Co", "Co", "Co", "Co", "Co", "Co", "Co", "Co", "Co", "Co", "Co", "Co", "Co", "Co", "Co", "Co", "Co", "Co", "Co", "Co", "Co", "Co", "Co", "Co", "Co", "Co", "Co", "Co", "Co", "Co", "Co", "Co", "Co", "Co", "Co", "Co", "Co", "Co", "Co", "Co", "Co", "Co", "Co", "Co", "Co", "Co", "Co", "Co", "Co", "Co", "Co", "Co", "Co", "Co", "Co", "Co", "Co", "Co", "Co", "Co", "Co", "Co", "Co", "Co", "Co", "Co", "B"], "cell": [[7.453895, -2.484632, 0.0], [2.484632, 7.453895, 0.0], [0.041411, -0.082821, 18.012229]], "positions": [[7.775654, 2.525189, 14.530628], [2.664386, 2.506702, 14.621471], [2.755229, 4.860718, 14.551107], [5.108095, 2.452595, 14.438141], [7.771596, -0.083994, 14.654756], [8.93766, 3.707653, 16.285489], [3.969853, 3.687542, 16.313231], [6.447008, 1.235193, 16.213923], [1.48061, 1.176756, 16.298039], [1.467443, 3.734623, 16.351309], [2.671655, 7.500043, 0.034796], [7.632138, 0.062663, 0.022245], [7.619586, 2.567599, 0.024813], [2.66938, 2.53079, 0.029158], [2.692028, 5.050802, 0.031344], [1.404539, 1.289461, 1.808274], [1.408336, 3.810023, 1.701308], [8.885426, 3.79101, 1.783918], [3.920132, 3.769844, 1.751887], [6.389288, 1.327728, 1.829112], [2.587573, 2.590768, 3.446752], [2.693785, 4.942299, 3.487991], [2.582307, 7.484181, 3.631595], [7.639531, 0.101267, 3.466655], [7.706638, 2.595075, 3.556042], [2.548447, 5.750764, 12.467677], [6.937688, -0.82593, 12.5465], [6.486451, 2.816547, 12.447254], [8.604924, 1.206999, 12.618449], [3.08522, 2.148451, 12.454857], [6.789077, 0.976754, 10.838693], [1.285274, 1.97172, 10.815855], [8.279572, 2.926239, 10.758139], [2.783605, 3.939478, 10.764665], [7.279132, -2.491986, 10.706726], [8.516075, 1.197146, 9.020682], [3.023137, 2.196735, 9.016666], [2.572658, 5.679807, 9.015777], [7.01597, -0.746716, 9.021794], [6.539738, 2.707311, 9.01853], [2.796213, 3.933785, 7.266329], [4.791854, 2.472657, 7.342533], [6.80458, 0.962905, 7.221319], [1.298508, 1.966236, 7.226439], [8.282983, 2.921619, 7.291858], [6.94419, -0.825118, 5.484596], [6.511562, 2.721638, 5.567008], [8.606389, 1.216484, 5.410976], [3.115172, 2.126554, 5.572954], [2.563427, 5.756257, 5.586629], [2.768584, 0.037205, 14.492427], [7.59919, 4.979326, 14.607951], [5.224284, -0.121946, 14.566966], [2.616592, 7.390918, 14.422483], [5.209644, 4.984143, 14.583125], [3.977599, 1.22203, 16.266667], [6.447343, -1.291567, 16.307575], [3.947732, 6.203929, 16.228758], [6.418973, 3.686409, 16.252812], [6.424149, 6.216901, 16.348653], [5.160241, 2.53067, 0.022511], [5.141379, 5.034302, 0.027255], [2.659708, 0.07588, 0.034154], [7.626947, 5.014395, 0.026665], [5.180022, 0.078465, 0.023226], [6.372786, 3.773175, 1.807498], [6.381334, 6.29447, 1.709003], [3.920485, 1.306911, 1.782903], [6.402502, -1.199816, 1.748136], [3.904741, 6.297491, 1.832421], [7.557711, 5.075535, 3.449125], [5.18297, -0.025661, 3.490008], [5.068213, 2.513103, 3.634054], [5.155097, 5.068754, 3.47042], [2.740956, 0.112265, 3.556603], [4.951657, 0.757586, 12.410798], [4.432004, 4.147425, 12.563273], [1.542444, 0.24516, 12.492804], [3.622099, -1.312076, 12.62922], [8.087976, 4.629005, 12.458943], [4.303386, 5.930328, 10.822271], [6.257331, 4.473607, 10.775853], [3.283173, 0.433569, 10.73116], [5.277234, -1.032821, 10.772762], [4.78319, 2.482471, 10.70798], [3.550212, -1.284796, 9.008025], [8.002575, 4.68016, 9.015477], [5.055178, 0.714399, 9.022232], [4.530374, 4.220671, 9.011253], [1.563532, 0.218064, 9.011511], [5.283619, -1.034637, 7.26935], [7.275772, -2.494704, 7.336011], [4.32017, 5.932538, 7.217849], [6.270107, 4.449809, 7.226569], [3.315151, 0.440365, 7.28792], [4.462432, 4.141028, 5.488039], [1.540503, 0.239779, 5.564129], [3.639759, -1.266622, 5.412211], [8.083717, 4.61007, 5.575038], [5.050159, 0.788672, 5.589044], [6.608478, 1.100161, 13.532553]]}}, {"cell": "Σ5(100) twist boundary with one B", "site": "interstitial, 10 neighbours at 1.99–2.70 Å and the next at 3.62", "energy_from_the_grain_eV": -1.826, "dft_version": "0.2.0", "k_mesh": [4, 4, 2], "energy_eV": -513302.8577966757, "stress_GPa": [[1.7582, 0.1625, 0.8087], [0.1625, 1.6549, -0.6767], [0.8087, -0.6767, 0.0267]], "total_site_moment_bohr_magnetons": 194.36, "start_made_by": "relaxation in the learned potential PET-OMat", "start_angstrom": {"symbols": ["Co", "Co", "Co", "Co", "Co", "Co", "Co", "Co", "Co", "Co", "Co", "Co", "Co", "Co", "Co", "Co", "Co", "Co", "Co", "Co", "Co", "Co", "Co", "Co", "Co", "Co", "Co", "Co", "Co", "Co", "Co", "Co", "Co", "Co", "Co", "Co", "Co", "Co", "Co", "Co", "Co", "Co", "Co", "Co", "Co", "Co", "Co", "Co", "Co", "Co", "Co", "Co", "Co", "Co", "Co", "Co", "Co", "Co", "Co", "Co", "Co", "Co", "Co", "Co", "Co", "Co", "Co", "Co", "Co", "Co", "Co", "Co", "Co", "Co", "Co", "Co", "Co", "Co", "Co", "Co", "Co", "Co", "Co", "Co", "Co", "Co", "Co", "Co", "Co", "Co", "Co", "Co", "Co", "Co", "Co", "Co", "Co", "Co", "Co", "Co", "B"], "cell": [[7.453895, -2.484632, 0.0], [2.484632, 7.453895, 0.0], [0.041411, -0.082821, 18.012229]], "positions": [[7.313695, 2.362828, 14.612249], [2.184286, 2.339928, 14.487107], [2.208261, 4.967647, 14.642554], [4.84481, 2.450677, 14.424289], [7.229845, 0.021154, 14.56478], [8.49151, 3.701742, 16.296851], [3.524793, 3.643549, 16.203418], [6.003561, 1.189287, 16.310332], [1.048283, 1.173154, 16.287324], [1.059879, 3.628525, 16.344196], [2.254065, 7.471662, 0.034941], [7.210491, -0.00809, 0.030325], [7.231668, 2.507546, 0.02891], [2.279049, 2.471838, 0.020241], [2.27435, 4.970786, 0.018041], [1.019141, 1.241266, 1.784028], [1.040778, 3.699208, 1.713139], [8.495625, 3.742587, 1.801507], [3.511629, 3.705005, 1.82964], [5.980078, 1.25778, 1.7521], [2.199375, 2.422227, 3.568206], [2.262492, 4.922733, 3.473707], [2.346476, 7.477376, 3.622547], [7.213941, 0.081418, 3.494754], [7.317733, 2.437097, 3.437317], [3.066659, 5.765625, 12.580212], [7.441503, -0.807582, 12.468448], [6.91203, 2.815104, 12.452815], [8.865961, 1.241769, 12.629365], [3.527986, 2.099754, 12.446268], [7.215337, 1.010513, 10.773779], [1.717568, 2.020318, 10.747101], [8.716861, 2.979672, 10.816322], [3.20964, 3.968062, 10.842324], [7.690387, -2.502089, 10.716919], [8.939761, 1.273295, 9.023676], [3.457412, 2.244237, 9.023574], [2.980611, 5.704022, 9.023941], [7.420658, -0.71996, 9.015473], [6.969328, 2.76298, 9.017492], [3.193816, 3.998139, 7.216728], [5.197787, 2.487784, 7.33062], [7.19743, 1.025224, 7.266618], [1.713039, 2.043622, 7.290403], [8.69779, 2.995743, 7.232688], [7.429688, -0.780282, 5.576037], [6.866841, 2.835199, 5.589014], [8.844181, 1.288649, 5.417259], [3.482816, 2.222498, 5.549495], [3.052489, 5.795537, 5.473997], [2.379924, -0.103412, 14.609648], [7.194105, 4.829807, 14.475536], [4.780866, -0.117626, 14.578966], [2.387389, 7.452209, 14.421452], [4.769981, 5.01062, 14.570549], [3.556976, 1.1907, 16.247085], [6.028851, -1.329819, 16.238138], [3.528686, 6.170162, 16.31058], [6.003231, 3.654203, 16.270788], [6.04671, 6.112547, 16.344204], [4.732387, 2.503839, 0.019769], [4.720988, 4.961325, 0.019182], [2.275552, 0.025287, 0.027204], [7.236202, 4.96057, 0.038641], [4.762574, 0.00379, 0.027549], [5.980901, 3.724169, 1.78362], [6.005326, 6.18477, 1.718391], [3.527857, 1.260205, 1.803524], [5.997451, -1.26444, 1.832438], [3.497898, 6.225328, 1.748635], [7.166037, 4.905259, 3.567508], [4.747815, -0.047042, 3.476398], [4.831127, 2.509116, 3.625861], [4.726202, 5.049341, 3.495583], [2.347559, -0.047394, 3.439932], [5.577929, 0.800087, 12.581226], [5.028911, 4.179371, 12.423718], [1.905221, 0.32984, 12.457916], [3.897431, -1.209896, 12.627832], [8.46749, 4.699396, 12.49332], [4.715801, 5.978147, 10.776966], [6.71363, 4.519635, 10.727008], [3.742565, 0.466923, 10.772254], [5.69725, -0.980353, 10.814979], [5.220166, 2.462429, 10.71332], [3.966628, -1.217593, 9.006203], [8.434969, 4.731081, 9.011462], [5.467973, 0.738588, 9.010455], [4.934684, 4.244371, 9.025216], [1.987706, 0.276424, 9.015337], [5.678257, -0.970557, 7.212056], [7.683335, -2.483968, 7.325502], [4.707898, 5.990603, 7.269394], [6.681355, 4.523698, 7.287668], [3.725292, 0.512848, 7.234654], [4.942691, 4.186774, 5.576892], [1.898326, 0.351283, 5.591535], [3.87193, -1.197803, 5.419415], [8.453185, 4.706645, 5.547223], [5.534719, 0.82813, 5.476836], [3.376999, 3.810209, 13.534797]]}, "relaxed_by_dft_angstrom": {"symbols": ["Co", "Co", "Co", "Co", "Co", "Co", "Co", "Co", "Co", "Co", "Co", "Co", "Co", "Co", "Co", "Co", "Co", "Co", "Co", "Co", "Co", "Co", "Co", "Co", "Co", "Co", "Co", "Co", "Co", "Co", "Co", "Co", "Co", "Co", "Co", "Co", "Co", "Co", "Co", "Co", "Co", "Co", "Co", "Co", "Co", "Co", "Co", "Co", "Co", "Co", "Co", "Co", "Co", "Co", "Co", "Co", "Co", "Co", "Co", "Co", "Co", "Co", "Co", "Co", "Co", "Co", "Co", "Co", "Co", "Co", "Co", "Co", "Co", "Co", "Co", "Co", "Co", "Co", "Co", "Co", "Co", "Co", "Co", "Co", "Co", "Co", "Co", "Co", "Co", "Co", "Co", "Co", "Co", "Co", "Co", "Co", "Co", "Co", "Co", "Co", "B"], "cell": [[7.453895, -2.484632, 0.0], [2.484632, 7.453895, 0.0], [0.041411, -0.082821, 18.012229]], "positions": [[7.321654, 2.362643, 14.617469], [2.216872, 2.359323, 14.517753], [2.218581, 4.973456, 14.661319], [4.878841, 2.442698, 14.435574], [7.240411, 0.015358, 14.563398], [8.507156, 3.701894, 16.29614], [3.544544, 3.642508, 16.214618], [6.022407, 1.190338, 16.315286], [1.061658, 1.169863, 16.283911], [1.073999, 3.626477, 16.350876], [2.273522, 7.478471, 0.03445], [7.222575, -0.013253, 0.029581], [7.244513, 2.506615, 0.02915], [2.295234, 2.471349, 0.024121], [2.280708, 4.975155, 0.021763], [1.031838, 1.244097, 1.783624], [1.053999, 3.705897, 1.702759], [8.513053, 3.745471, 1.799154], [3.528625, 3.7076, 1.833332], [5.998346, 1.26142, 1.748853], [2.22382, 2.431331, 3.554741], [2.271884, 4.933056, 3.465981], [2.378932, 7.472328, 3.624465], [7.222811, 0.086353, 3.498151], [7.333302, 2.44215, 3.439847], [3.051214, 5.765132, 12.559419], [7.437868, -0.808952, 12.463215], [6.908084, 2.806123, 12.462026], [8.836565, 1.238981, 12.620437], [3.501438, 2.124819, 12.431312], [7.200082, 1.010451, 10.767664], [1.701807, 2.021225, 10.751689], [8.700498, 2.976441, 10.8214], [3.193255, 3.97177, 10.837594], [7.677599, -2.500209, 10.708027], [8.919416, 1.271845, 9.020439], [3.441537, 2.245544, 9.019989], [2.96497, 5.698718, 9.021321], [7.408245, -0.728357, 9.015753], [6.95822, 2.755553, 9.016214], [3.175429, 3.993643, 7.213547], [5.182381, 2.485444, 7.34007], [7.182189, 1.020559, 7.271364], [1.696726, 2.036323, 7.29256], [8.680457, 2.992915, 7.233217], [7.420587, -0.790054, 5.578614], [6.860018, 2.826057, 5.58592], [8.818356, 1.276831, 5.417736], [3.455889, 2.231434, 5.557332], [3.032346, 5.790492, 5.483645], [2.390119, -0.104697, 14.603352], [7.21691, 4.83837, 14.481885], [4.791262, -0.102186, 14.582145], [2.402495, 7.4387, 14.420904], [4.767069, 5.003916, 14.577466], [3.574665, 1.191595, 16.24394], [6.045852, -1.328626, 16.230029], [3.544305, 6.17154, 16.31159], [6.017046, 3.654464, 16.267386], [6.057063, 6.115119, 16.34678], [4.753371, 2.508682, 0.021822], [4.734313, 4.959825, 0.021679], [2.288577, 0.024343, 0.02578], [7.253507, 4.963271, 0.03503], [4.772215, 0.003299, 0.026313], [5.996413, 3.727927, 1.782607], [6.018973, 6.191113, 1.710814], [3.545047, 1.261852, 1.798876], [6.012942, -1.262166, 1.837075], [3.515947, 6.231377, 1.744825], [7.189491, 4.914324, 3.554983], [4.755895, -0.034339, 3.469808], [4.862592, 2.504652, 3.627164], [4.734021, 5.053874, 3.499692], [2.362348, -0.042819, 3.442172], [5.557479, 0.796138, 12.572432], [5.03161, 4.179053, 12.407334], [1.89999, 0.322674, 12.465012], [3.878133, -1.210428, 12.628318], [8.444851, 4.711452, 12.482087], [4.703865, 5.980074, 10.77662], [6.698461, 4.514952, 10.727465], [3.726127, 0.468586, 10.774406], [5.680249, -0.979044, 10.8192], [5.205405, 2.463096, 10.707616], [3.946107, -1.217053, 9.006734], [8.417896, 4.735885, 9.013203], [5.45175, 0.731678, 9.009515], [4.92496, 4.236495, 9.022608], [1.977093, 0.270671, 9.014074], [5.65996, -0.976009, 7.209937], [7.667273, -2.485744, 7.33336], [4.693832, 5.988409, 7.274185], [6.664203, 4.517215, 7.288251], [3.708987, 0.509017, 7.233484], [4.933042, 4.17781, 5.580825], [1.892177, 0.342293, 5.588291], [3.846404, -1.209791, 5.419046], [8.426752, 4.713314, 5.554174], [5.51466, 0.82375, 5.487161], [3.380167, 3.813353, 13.531161]]}}, {"cell": "Σ5(100) twist boundary with one B", "site": "in place of one Co, 0.6 Å from site 4, with like sites only 2.28 Å apart, 9 neighbours at 2.09–2.32 Å and the next at 3.00", "energy_from_the_grain_eV": -1.385, "dft_version": "0.2.0", "k_mesh": [4, 4, 2], "energy_eV": -508170.8711791932, "stress_GPa": [[3.8643, 0.2287, -0.3163], [0.2287, 3.7042, 0.5802], [-0.3163, 0.5802, 1.0312]], "total_site_moment_bohr_magnetons": 193.58, "start_made_by": "relaxation in the learned potential PET-OMat", "start_angstrom": {"symbols": ["Co", "Co", "Co", "Co", "Co", "Co", "Co", "Co", "Co", "Co", "Co", "Co", "Co", "Co", "Co", "Co", "Co", "Co", "Co", "Co", "Co", "Co", "Co", "Co", "Co", "Co", "Co", "Co", "Co", "Co", "Co", "Co", "Co", "Co", "Co", "Co", "Co", "Co", "Co", "Co", "Co", "Co", "Co", "Co", "Co", "Co", "Co", "Co", "Co", "Co", "Co", "Co", "Co", "Co", "Co", "Co", "Co", "Co", "Co", "Co", "Co", "Co", "Co", "Co", "Co", "Co", "Co", "Co", "Co", "Co", "Co", "Co", "Co", "Co", "Co", "Co", "Co", "Co", "Co", "Co", "Co", "Co", "Co", "Co", "Co", "Co", "Co", "Co", "Co", "Co", "Co", "Co", "Co", "Co", "Co", "Co", "Co", "Co", "Co", "B"], "cell": [[7.453895, -2.484632, 0.0], [2.484632, 7.453895, 0.0], [0.041411, -0.082821, 18.012229]], "positions": [[7.795385, 2.69145, 14.443642], [2.676352, 2.691683, 14.573143], [2.768907, 5.03797, 14.611767], [5.161298, 2.587596, 14.444743], [7.680396, 0.182469, 14.559999], [8.934001, 3.892047, 16.276735], [3.987377, 3.860232, 16.328296], [6.458434, 1.427795, 16.236211], [1.474401, 1.386112, 16.227571], [1.459322, 3.901992, 16.324294], [2.68159, 7.706738, 0.029823], [7.629801, 0.255128, 0.025526], [7.63937, 2.75132, 0.030832], [2.663129, 2.705535, 0.023597], [2.690535, 5.224381, 0.012919], [1.403851, 1.484248, 1.816851], [1.410095, 3.988426, 1.742437], [8.896818, 3.990091, 1.771757], [3.931039, 3.956834, 1.709981], [6.402902, 1.513142, 1.839064], [2.621647, 2.751701, 3.508633], [2.733251, 5.110871, 3.421243], [2.617234, 7.620106, 3.607304], [7.607126, 0.276356, 3.500178], [7.77041, 2.809745, 3.621236], [2.521422, 5.586979, 12.45448], [6.908416, -0.976172, 12.598365], [6.493114, 2.530133, 12.476117], [8.588215, 1.06236, 12.597118], [3.077856, 1.953516, 12.475076], [6.792066, 0.772821, 10.806407], [1.282699, 1.781914, 10.819355], [8.266998, 2.739982, 10.729515], [2.79543, 3.773321, 10.76694], [7.244492, -2.682911, 10.723308], [8.518369, 1.017619, 9.011829], [3.019242, 2.025536, 9.019779], [2.559383, 5.50008, 8.953718], [7.023216, -0.964884, 9.026416], [6.523603, 2.532282, 9.020125], [2.837746, 3.735519, 7.224847], [4.813336, 2.253678, 7.330946], [6.794736, 0.714538, 7.328552], [1.322201, 1.791572, 7.175331], [8.215301, 2.694143, 7.231558], [6.671189, -0.87065, 5.404859], [6.326919, 2.065323, 5.390644], [8.665328, 1.000436, 5.433379], [3.585711, 1.639993, 5.333731], [2.525524, 5.603252, 5.577086], [2.818116, 0.204348, 14.444928], [7.644615, 5.178013, 14.569201], [5.249102, 0.074045, 14.594103], [2.676091, 7.550294, 14.447026], [5.195585, 5.152944, 14.569326], [3.965512, 1.404628, 16.272779], [6.467514, -1.100447, 16.314482], [3.975622, 6.396085, 16.247935], [6.450611, 3.873515, 16.228253], [6.436449, 6.394301, 16.319249], [5.185943, 2.722857, 0.025837], [5.172892, 5.227349, 0.022917], [2.674294, 0.267494, 0.023305], [7.645099, 5.212101, 0.022109], [5.180679, 0.263243, 0.023906], [6.424102, 3.997625, 1.819929], [6.411956, 6.506268, 1.765136], [3.92585, 1.491184, 1.797339], [6.387518, -0.9734, 1.789764], [3.925125, 6.463866, 1.7763], [7.60625, 5.321879, 3.494998], [5.135903, 0.31342, 3.756855], [5.132499, 2.781306, 3.489556], [5.155408, 5.277622, 3.521298], [2.697881, 0.259983, 3.499558], [5.007762, 0.60691, 12.43296], [4.419538, 4.004765, 12.605899], [1.520864, 0.049179, 12.475557], [3.605691, -1.425415, 12.596115], [8.039985, 4.435141, 12.473403], [4.284221, 5.748357, 10.797178], [6.24163, 4.264736, 10.81945], [3.274448, 0.254588, 10.730057], [5.26843, -1.226956, 10.766535], [4.763401, 2.310198, 10.732394], [3.513429, -1.494499, 9.009377], [7.981436, 4.471344, 8.99664], [5.045545, 0.523638, 9.067526], [4.520315, 4.02596, 8.991798], [1.543657, 0.043831, 8.992782], [5.236377, -1.24071, 7.343405], [7.217946, -2.642506, 7.249098], [4.321122, 5.793535, 7.166848], [6.214791, 4.230512, 7.132704], [3.306695, 0.295327, 7.345994], [4.444349, 3.980407, 5.431571], [1.513967, 0.140887, 5.535184], [3.766201, -1.110119, 5.369945], [7.958185, 4.388988, 5.547577], [5.116385, 0.45276, 6.037696]]}, "relaxed_by_dft_angstrom": {"symbols": ["Co", "Co", "Co", "Co", "Co", "Co", "Co", "Co", "Co", "Co", "Co", "Co", "Co", "Co", "Co", "Co", "Co", "Co", "Co", "Co", "Co", "Co", "Co", "Co", "Co", "Co", "Co", "Co", "Co", "Co", "Co", "Co", "Co", "Co", "Co", "Co", "Co", "Co", "Co", "Co", "Co", "Co", "Co", "Co", "Co", "Co", "Co", "Co", "Co", "Co", "Co", "Co", "Co", "Co", "Co", "Co", "Co", "Co", "Co", "Co", "Co", "Co", "Co", "Co", "Co", "Co", "Co", "Co", "Co", "Co", "Co", "Co", "Co", "Co", "Co", "Co", "Co", "Co", "Co", "Co", "Co", "Co", "Co", "Co", "Co", "Co", "Co", "Co", "Co", "Co", "Co", "Co", "Co", "Co", "Co", "Co", "Co", "Co", "Co", "B"], "cell": [[7.453895, -2.484632, 0.0], [2.484632, 7.453895, 0.0], [0.041411, -0.082821, 18.012229]], "positions": [[7.790445, 2.673229, 14.451335], [2.681574, 2.696559, 14.575895], [2.779446, 5.040342, 14.600579], [5.14438, 2.567279, 14.45166], [7.686741, 0.144654, 14.569721], [8.935028, 3.87982, 16.279543], [3.987545, 3.849095, 16.333138], [6.459903, 1.412212, 16.242204], [1.474173, 1.370545, 16.22296], [1.462727, 3.888262, 16.33135], [2.683204, 7.684898, 0.026044], [7.641187, 0.232865, 0.022725], [7.639026, 2.737605, 0.027965], [2.660526, 2.695366, 0.023159], [2.690717, 5.217888, 0.011228], [1.407565, 1.459344, 1.820126], [1.420587, 3.970058, 1.733382], [8.90374, 3.968899, 1.777485], [3.932381, 3.944752, 1.705014], [6.401504, 1.494197, 1.83026], [2.637558, 2.741586, 3.492999], [2.744802, 5.095323, 3.447457], [2.611477, 7.597651, 3.600839], [7.612414, 0.24725, 3.502052], [7.755867, 2.771596, 3.597725], [2.506909, 5.606322, 12.455388], [6.911841, -0.961401, 12.589965], [6.500893, 2.524722, 12.472901], [8.593086, 1.094182, 12.59584], [3.062638, 1.962248, 12.473889], [6.786529, 0.785379, 10.803077], [1.281394, 1.797046, 10.820578], [8.261896, 2.751254, 10.714116], [2.795776, 3.785298, 10.761137], [7.242573, -2.667857, 10.711325], [8.524909, 1.018774, 9.01728], [3.022792, 2.039476, 9.023842], [2.558902, 5.520047, 8.966962], [7.011504, -0.947477, 9.03163], [6.514637, 2.52508, 9.015414], [2.839677, 3.763808, 7.227612], [4.802063, 2.26797, 7.315716], [6.797609, 0.722596, 7.314963], [1.322298, 1.814256, 7.170401], [8.23006, 2.708064, 7.260703], [6.698803, -0.884232, 5.41344], [6.357579, 2.110805, 5.428531], [8.707269, 1.07024, 5.416588], [3.569686, 1.676983, 5.3364], [2.529649, 5.651222, 5.591321], [2.818203, 0.183598, 14.451852], [7.650296, 5.188339, 14.569699], [5.261111, 0.081167, 14.59438], [2.659729, 7.530645, 14.451582], [5.201976, 5.115046, 14.578351], [3.966759, 1.391169, 16.279692], [6.467744, -1.111171, 16.323822], [3.976742, 6.380572, 16.249207], [6.451067, 3.859092, 16.224196], [6.441466, 6.380054, 16.328768], [5.185027, 2.707952, 0.02349], [5.181115, 5.206502, 0.02004], [2.670242, 0.25063, 0.021921], [7.644542, 5.203225, 0.021983], [5.178963, 0.25649, 0.024968], [6.425004, 3.983579, 1.822619], [6.413642, 6.492416, 1.757608], [3.927129, 1.479312, 1.796561], [6.392566, -0.986616, 1.784507], [3.924044, 6.442343, 1.777481], [7.62766, 5.333738, 3.49633], [5.134436, 0.319831, 3.749223], [5.128341, 2.76622, 3.497282], [5.164015, 5.237543, 3.490415], [2.681415, 0.230629, 3.511313], [4.992596, 0.625784, 12.443667], [4.427872, 4.018075, 12.596323], [1.529087, 0.04826, 12.470739], [3.608667, -1.390562, 12.59527], [8.019985, 4.439462, 12.47123], [4.28503, 5.765393, 10.795399], [6.237967, 4.274838, 10.820468], [3.275126, 0.274217, 10.719842], [5.260752, -1.208355, 10.766921], [4.764217, 2.316143, 10.718001], [3.517172, -1.471628, 9.017921], [7.964098, 4.490254, 8.998097], [5.035297, 0.534744, 9.055956], [4.528051, 4.041554, 9.000234], [1.539477, 0.06123, 8.990652], [5.229702, -1.237417, 7.327547], [7.215967, -2.628808, 7.273961], [4.323142, 5.811131, 7.178018], [6.204913, 4.242982, 7.136062], [3.3021, 0.307743, 7.32007], [4.443982, 4.044288, 5.422496], [1.50343, 0.165435, 5.538868], [3.751615, -1.141301, 5.374109], [7.919917, 4.342985, 5.535718], [5.105281, 0.460903, 6.060324]]}}], "run_times": ["r²SCAN equation of state in the DFT code (1 atoms): 20 s on 16 vCPUs (Intel Xeon).", "vibrations with the learned potential PET-OMat (108 atoms): 93 s on 16 vCPUs (AMD EPYC).", "search for sites, and vibrations, with the learned potential PET-OMat, 4 runs (88 to 108 atoms): 155 to 332 s each on 16 vCPUs (AMD EPYC).", "r²SCAN relaxation, 2 runs (108 to 109 atoms): 507 to 813 s each on 16 vCPUs (AMD EPYC).", "search for the boundary's structure with the learned potential PET-OMat, 3 runs (88 to 100 atoms): 51 to 63 s each on 16 vCPUs (AMD EPYC).", "r²SCAN relaxation, 11 runs (88 to 101 atoms): 666 to 5,141 s each on 60 vCPUs (AMD EPYC, Intel Xeon)."]}